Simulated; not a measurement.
{"material": "Sr in Ni at 700 K", "family": "solutes at the grain boundaries of a chip's metals", "design": {"metal": "Ni", "solute": "Sr", "kelvin": 700}, "subject": "A solute's segregation to high-angle grain boundaries of a metal", "method": "The DFT code: r²SCAN with PAW at 420 eV and Gaussian smearing of 0.2 eV, extrapolated to none, with spin where the host is Ni, and a starting spin on solutes that may keep one. One solute lies in a cube of 108 atoms, or at one of three high-angle boundaries in a periodic bicrystal of 88 to 100. The learned potential PET-OMat (or PET-MAD, for O and F in Ni) picks up to four sites at each, and DFT relaxes them. The boundaries' widths, the harmonic vibrations and the thermal expansion come from such a potential. White and Coghlan's isotherm combines the sites. Each energy is corrected, from DFT's stress, for the strain that the cell would release if the grain could swell or the boundary widen. The boundary's stiffness is the potential's.", "check_against_measurements": {"summary": "Fourteen pairs, eleven in Cu or Ni and one each in Al, Pt and Nb, were compared with tracer diffusion, Auger spectra, microanalysis and boundary energies (among them Divinski and co-workers' on Ag, Bi, Ge and Ni in Cu), whose methods can differ by 0.3 eV, and by 0.9 for Fe in Cu. The change between two solutes, which was tested only in Cu and Ni, was 0.28 eV off, against 0.46 for predicting no change (in Cu alone, 0.27 against 0.34), with 17 of 18 large changes in the right direction, and our values were on average 0.2 eV too strong, and up to 0.5, or 0.7 for Co in Nb, a metal that isn't offered because one of our boundaries in it is unsound. The measured values were about 0.6 of ours, so the error grows with the strength, and none stronger than −1.1 eV was checked outside Fe. In Fe, which isn't offered, ten pairs did worse than predicting no change (0.55 against 0.35). Six more pairs, whose measurements are probably only bounds, came out 0.2 to 0.7 eV stronger than those, and nothing checks a solute in Ag, the deepest site or the added volume. The clean boundaries' energies, which the reports print, failed a check against hot metals (0.92 J/m² in Cu, against 0.63).", "properties": {"free energy of segregation to the boundaries": {"bar": "missed, with an error in a change of 0.28 eV on the fourteen pairs that we picked after seeing the measurements and before calculating, which is just at the bar and beats the 0.46 of predicting no change, and of 0.47 eV, with 12 of 18 large changes in the right direction, under the rules as first written, where predicting no change gives 0.39", "least_change_taken_as_resolved": "0.55 eV"}}, "failed": {"a clean boundary's energy": "an error in a change of 0.60 in the logarithm, against a bar of 0.30 and 0.50 for predicting no change"}}, "limits": "Three ordered boundaries stand for a polycrystal's. The sites fill independently, so solutes neither attract nor repel one another, beyond their own images 7 to 10 Å away. Whether the solute would dissolve or precipitate isn't tested. A site is set aside if the boundary rebuilds around it and stays so without the solute. In the small cell one grain can slide about 1 Å towards a solute. Such sites are kept, and their number is rough. A solute with no preference comes out near −0.05 eV, since the sites that are counted can make several monolayers. A solute with spin starts from one state in each cell, and no lower one is sought. In test cells of non-magnetic metals, of which only Cu's had a grain boundary, other starts lowered none by more than 0.13 eV, except Co in Au (0.7 eV).", "values": [{"property": "volume that one dissolved atom adds", "value": 16.338, "unit": "Å³"}, {"property": "free energy of segregation to the boundaries", "value": -2.278, "unit": "eV"}, {"property": "segregation energy at the deepest site that was calculated", "value": -2.458, "unit": "eV"}], "free_energy_of_segregation_eV_by_kelvin": {"400": -2.23, "500": -2.243, "600": -2.26, "700": -2.278, "800": -2.296, "900": -2.314}, "report": "Ni is fcc here, with a = 3.478 Å and a bulk modulus of 220 GPa, and is ferromagnetic, with 0.80 µB an atom.\nIn the grain, Sr (in place of one Ni, 12 neighbours at 2.62 Å and the next at 3.47) changes the volume by +16.34 Å³, or +155% of one Ni atom's. The learned potential PET-OMat relaxed that cell, and r²SCAN relaxed it further.\nThe energy to move one Sr from the grain to each site, without vibrations, so that a negative one attracts it. The learned potential PET-OMat picked and first relaxed these sites, and r²SCAN in the DFT code relaxed them further wherever its forces asked for that. A site's number names a place in that clean boundary, and is the same for every solute in this metal. Its count can take in other sites that are nearly alike.\n  Σ5(210) tilt, clean 1.42 J/m² at 0 K:\n    -2.46 eV, counted as 7.4 sites/nm² (in place of one Ni, 1.2 Å from site 3, 3 neighbours at 2.46–2.61 Å and the next at 2.85)\n    -2.31 eV, counted as 7.4 sites/nm² (in place of one Ni, 0.0 Å from site 3, 12 neighbours at 2.72–2.76 Å and the next at 3.43)\n    -2.25 eV, counted as 7.4 sites/nm² (in place of one Ni, with the grains slid, 15 neighbours at 2.60–3.12 Å and the next at 3.33)\n    Sites set aside, since the metal stayed rebuilt in the potential once the solute was gone: 4.\n  Σ9(221) tilt, clean 1.30 J/m² at 0 K:\n    -2.15 eV, counted as 11.0 sites/nm² (interstitial, with like sites only 2.36 Å apart, 12 neighbours at 2.71–2.94 Å and the next at 3.29)\n    -2.09 eV, counted as 11.0 sites/nm² (interstitial, with like sites only 1.82 Å apart, 20 neighbours at 2.63–3.52 Å and the next at 3.81)\n    -1.94 eV, counted as 11.0 sites/nm² (in place of one Ni, 0.6 Å from site 2, with like sites only 2.46 Å apart, 13 neighbours at 2.47–3.02 Å and the next at 3.24)\n  Σ5(100) twist, clean 1.24 J/m² at 0 K:\n    -1.93 eV, counted as 26.4 sites/nm² (in place of one Ni, 0.3 Å from site 1, with like sites only 2.27 Å apart, 11 neighbours at 2.42–2.90 Å and the next at 3.14)\n    -1.84 eV, counted as 6.6 sites/nm² (in place of one Ni, 0.0 Å from site 2, 12 neighbours at 2.68–2.74 Å and the next at 3.35)\n    -1.76 eV, counted as 6.6 sites/nm² (in place of one Ni, 0.2 Å from site 4, 12 neighbours at 2.69–2.73 Å and the next at 3.36)\nTo the three boundaries together, at 700 K and a quarter of a monolayer, the free energy of segregation is -2.28 eV. It would be -2.24 without the vibrations and thermal expansion, which are the learned potential's, on the structures that it relaxed.", "cells": [{"cell": "clean grain", "dft_version": "0.2.0", "k_mesh": [6, 6, 6], "energy_eV": -631290.782181443, "stress_GPa": [[-0.0694, 0.0, 0.0], [0.0, -0.0694, -0.0], [0.0, -0.0, -0.0694]], "total_site_moment_bohr_magnetons": 86.29, "start_made_by": "the ideal lattice", "start_angstrom": {"symbols": ["Ni", "Ni", "Ni", "Ni", "Ni", "Ni", "Ni", "Ni", "Ni", "Ni", "Ni", "Ni", "Ni", "Ni", "Ni", "Ni", "Ni", "Ni", "Ni", "Ni", "Ni", "Ni", "Ni", "Ni", "Ni", "Ni", "Ni", "Ni", "Ni", "Ni", "Ni", "Ni", "Ni", "Ni", "Ni", "Ni", "Ni", "Ni", "Ni", "Ni", "Ni", "Ni", "Ni", "Ni", "Ni", "Ni", "Ni", "Ni", "Ni", "Ni", "Ni", "Ni", "Ni", "Ni", "Ni", "Ni", "Ni", "Ni", "Ni", "Ni", "Ni", "Ni", "Ni", "Ni", "Ni", "Ni", "Ni", "Ni", "Ni", "Ni", "Ni", "Ni", "Ni", "Ni", "Ni", "Ni", "Ni", "Ni", "Ni", "Ni", "Ni", "Ni", "Ni", "Ni", "Ni", "Ni", "Ni", "Ni", "Ni", "Ni", "Ni", "Ni", "Ni", "Ni", "Ni", "Ni", "Ni", "Ni", "Ni", "Ni", "Ni", "Ni", "Ni", "Ni", "Ni", "Ni", "Ni", "Ni"], "cell": [[10.4352, 0.0, 0.0], [0.0, 10.4352, 0.0], [0.0, 0.0, 10.4352]], "positions": [[0.0, 0.0, 0.0], [0.0, 1.7392, 1.7392], [1.7392, 0.0, 1.7392], [1.7392, 1.7392, 0.0], [0.0, 0.0, 3.4784], [0.0, 1.7392, 5.2176], [1.7392, 0.0, 5.2176], [1.7392, 1.7392, 3.4784], [0.0, 0.0, 6.9568], [0.0, 1.7392, 8.696], [1.7392, 0.0, 8.696], [1.7392, 1.7392, 6.9568], [0.0, 3.4784, 0.0], [0.0, 5.2176, 1.7392], [1.7392, 3.4784, 1.7392], [1.7392, 5.2176, 0.0], [0.0, 3.4784, 3.4784], [0.0, 5.2176, 5.2176], [1.7392, 3.4784, 5.2176], [1.7392, 5.2176, 3.4784], [0.0, 3.4784, 6.9568], [0.0, 5.2176, 8.696], [1.7392, 3.4784, 8.696], [1.7392, 5.2176, 6.9568], [0.0, 6.9568, 0.0], [0.0, 8.696, 1.7392], [1.7392, 6.9568, 1.7392], [1.7392, 8.696, 0.0], [0.0, 6.9568, 3.4784], [0.0, 8.696, 5.2176], [1.7392, 6.9568, 5.2176], [1.7392, 8.696, 3.4784], [0.0, 6.9568, 6.9568], [0.0, 8.696, 8.696], [1.7392, 6.9568, 8.696], [1.7392, 8.696, 6.9568], [3.4784, 0.0, 0.0], [3.4784, 1.7392, 1.7392], [5.2176, 0.0, 1.7392], [5.2176, 1.7392, 0.0], [3.4784, 0.0, 3.4784], [3.4784, 1.7392, 5.2176], [5.2176, 0.0, 5.2176], [5.2176, 1.7392, 3.4784], [3.4784, 0.0, 6.9568], [3.4784, 1.7392, 8.696], [5.2176, 0.0, 8.696], [5.2176, 1.7392, 6.9568], [3.4784, 3.4784, 0.0], [3.4784, 5.2176, 1.7392], [5.2176, 3.4784, 1.7392], [5.2176, 5.2176, 0.0], [3.4784, 3.4784, 3.4784], [3.4784, 5.2176, 5.2176], [5.2176, 3.4784, 5.2176], [5.2176, 5.2176, 3.4784], [3.4784, 3.4784, 6.9568], [3.4784, 5.2176, 8.696], [5.2176, 3.4784, 8.696], [5.2176, 5.2176, 6.9568], [3.4784, 6.9568, 0.0], [3.4784, 8.696, 1.7392], [5.2176, 6.9568, 1.7392], [5.2176, 8.696, 0.0], [3.4784, 6.9568, 3.4784], [3.4784, 8.696, 5.2176], [5.2176, 6.9568, 5.2176], [5.2176, 8.696, 3.4784], [3.4784, 6.9568, 6.9568], [3.4784, 8.696, 8.696], [5.2176, 6.9568, 8.696], [5.2176, 8.696, 6.9568], [6.9568, 0.0, 0.0], [6.9568, 1.7392, 1.7392], [8.696, 0.0, 1.7392], [8.696, 1.7392, 0.0], [6.9568, 0.0, 3.4784], [6.9568, 1.7392, 5.2176], [8.696, 0.0, 5.2176], [8.696, 1.7392, 3.4784], [6.9568, 0.0, 6.9568], [6.9568, 1.7392, 8.696], [8.696, 0.0, 8.696], [8.696, 1.7392, 6.9568], [6.9568, 3.4784, 0.0], [6.9568, 5.2176, 1.7392], [8.696, 3.4784, 1.7392], [8.696, 5.2176, 0.0], [6.9568, 3.4784, 3.4784], [6.9568, 5.2176, 5.2176], [8.696, 3.4784, 5.2176], [8.696, 5.2176, 3.4784], [6.9568, 3.4784, 6.9568], [6.9568, 5.2176, 8.696], [8.696, 3.4784, 8.696], [8.696, 5.2176, 6.9568], [6.9568, 6.9568, 0.0], [6.9568, 8.696, 1.7392], [8.696, 6.9568, 1.7392], [8.696, 8.696, 0.0], [6.9568, 6.9568, 3.4784], [6.9568, 8.696, 5.2176], [8.696, 6.9568, 5.2176], [8.696, 8.696, 3.4784], [6.9568, 6.9568, 6.9568], [6.9568, 8.696, 8.696], [8.696, 6.9568, 8.696], [8.696, 8.696, 6.9568]]}, "relaxed_by_dft_angstrom": {"symbols": ["Ni", "Ni", "Ni", "Ni", "Ni", "Ni", "Ni", "Ni", "Ni", "Ni", "Ni", "Ni", "Ni", "Ni", "Ni", "Ni", "Ni", "Ni", "Ni", "Ni", "Ni", "Ni", "Ni", "Ni", "Ni", "Ni", "Ni", "Ni", "Ni", "Ni", "Ni", "Ni", "Ni", "Ni", "Ni", "Ni", "Ni", "Ni", "Ni", "Ni", "Ni", "Ni", "Ni", "Ni", "Ni", "Ni", "Ni", "Ni", "Ni", "Ni", "Ni", "Ni", "Ni", "Ni", "Ni", "Ni", "Ni", "Ni", "Ni", "Ni", "Ni", "Ni", "Ni", "Ni", "Ni", "Ni", "Ni", "Ni", "Ni", "Ni", "Ni", "Ni", "Ni", "Ni", "Ni", "Ni", "Ni", "Ni", "Ni", "Ni", "Ni", "Ni", "Ni", "Ni", "Ni", "Ni", "Ni", "Ni", "Ni", "Ni", "Ni", "Ni", "Ni", "Ni", "Ni", "Ni", "Ni", "Ni", "Ni", "Ni", "Ni", "Ni", "Ni", "Ni", "Ni", "Ni", "Ni", "Ni"], "cell": [[10.4352, 0.0, 0.0], [0.0, 10.4352, 0.0], [0.0, 0.0, 10.4352]], "positions": [[-0.0, -0.0, -0.0], [-0.0, 1.7392, 1.7392], [1.7392, -0.0, 1.7392], [1.7392, 1.7392, -0.0], [-0.0, -0.0, 3.4784], [-0.0, 1.7392, 5.2176], [1.7392, -0.0, 5.2176], [1.7392, 1.7392, 3.4784], [-0.0, -0.0, 6.9568], [-0.0, 1.7392, 8.696], [1.7392, -0.0, 8.696], [1.7392, 1.7392, 6.9568], [-0.0, 3.4784, -0.0], [-0.0, 5.2176, 1.7392], [1.7392, 3.4784, 1.7392], [1.7392, 5.2176, -0.0], [-0.0, 3.4784, 3.4784], [-0.0, 5.2176, 5.2176], [1.7392, 3.4784, 5.2176], [1.7392, 5.2176, 3.4784], [-0.0, 3.4784, 6.9568], [-0.0, 5.2176, 8.696], [1.7392, 3.4784, 8.696], [1.7392, 5.2176, 6.9568], [-0.0, 6.9568, -0.0], [-0.0, 8.696, 1.7392], [1.7392, 6.9568, 1.7392], [1.7392, 8.696, -0.0], [-0.0, 6.9568, 3.4784], [-0.0, 8.696, 5.2176], [1.7392, 6.9568, 5.2176], [1.7392, 8.696, 3.4784], [-0.0, 6.9568, 6.9568], [-0.0, 8.696, 8.696], [1.7392, 6.9568, 8.696], [1.7392, 8.696, 6.9568], [3.4784, -0.0, -0.0], [3.4784, 1.7392, 1.7392], [5.2176, -0.0, 1.7392], [5.2176, 1.7392, -0.0], [3.4784, -0.0, 3.4784], [3.4784, 1.7392, 5.2176], [5.2176, -0.0, 5.2176], [5.2176, 1.7392, 3.4784], [3.4784, -0.0, 6.9568], [3.4784, 1.7392, 8.696], [5.2176, -0.0, 8.696], [5.2176, 1.7392, 6.9568], [3.4784, 3.4784, -0.0], [3.4784, 5.2176, 1.7392], [5.2176, 3.4784, 1.7392], [5.2176, 5.2176, -0.0], [3.4784, 3.4784, 3.4784], [3.4784, 5.2176, 5.2176], [5.2176, 3.4784, 5.2176], [5.2176, 5.2176, 3.4784], [3.4784, 3.4784, 6.9568], [3.4784, 5.2176, 8.696], [5.2176, 3.4784, 8.696], [5.2176, 5.2176, 6.9568], [3.4784, 6.9568, -0.0], [3.4784, 8.696, 1.7392], [5.2176, 6.9568, 1.7392], [5.2176, 8.696, -0.0], [3.4784, 6.9568, 3.4784], [3.4784, 8.696, 5.2176], [5.2176, 6.9568, 5.2176], [5.2176, 8.696, 3.4784], [3.4784, 6.9568, 6.9568], [3.4784, 8.696, 8.696], [5.2176, 6.9568, 8.696], [5.2176, 8.696, 6.9568], [6.9568, -0.0, -0.0], [6.9568, 1.7392, 1.7392], [8.696, -0.0, 1.7392], [8.696, 1.7392, -0.0], [6.9568, -0.0, 3.4784], [6.9568, 1.7392, 5.2176], [8.696, -0.0, 5.2176], [8.696, 1.7392, 3.4784], [6.9568, -0.0, 6.9568], [6.9568, 1.7392, 8.696], [8.696, -0.0, 8.696], [8.696, 1.7392, 6.9568], [6.9568, 3.4784, -0.0], [6.9568, 5.2176, 1.7392], [8.696, 3.4784, 1.7392], [8.696, 5.2176, -0.0], [6.9568, 3.4784, 3.4784], [6.9568, 5.2176, 5.2176], [8.696, 3.4784, 5.2176], [8.696, 5.2176, 3.4784], [6.9568, 3.4784, 6.9568], [6.9568, 5.2176, 8.696], [8.696, 3.4784, 8.696], [8.696, 5.2176, 6.9568], [6.9568, 6.9568, -0.0], [6.9568, 8.696, 1.7392], [8.696, 6.9568, 1.7392], [8.696, 8.696, -0.0], [6.9568, 6.9568, 3.4784], [6.9568, 8.696, 5.2176], [8.696, 6.9568, 5.2176], [8.696, 8.696, 3.4784], [6.9568, 6.9568, 6.9568], [6.9568, 8.696, 8.696], [8.696, 6.9568, 8.696], [8.696, 8.696, 6.9568]]}}, {"cell": "grain with one Sr", "site": "in place of one Ni, 12 neighbours at 2.62 Å and the next at 3.47", "energy_from_the_grain_eV": 0.0, "dft_version": "0.2.0", "k_mesh": [6, 6, 6], "energy_eV": -628996.6516514851, "stress_GPa": [[-3.2355, -0.0, -0.0], [-0.0, -3.2355, -0.0], [-0.0, -0.0, -3.2355]], "total_site_moment_bohr_magnetons": 83.73, "start_made_by": "relaxation in the learned potential PET-OMat", "start_angstrom": {"symbols": ["Sr", "Ni", "Ni", "Ni", "Ni", "Ni", "Ni", "Ni", "Ni", "Ni", "Ni", "Ni", "Ni", "Ni", "Ni", "Ni", "Ni", "Ni", "Ni", "Ni", "Ni", "Ni", "Ni", "Ni", "Ni", "Ni", "Ni", "Ni", "Ni", "Ni", "Ni", "Ni", "Ni", "Ni", "Ni", "Ni", "Ni", "Ni", "Ni", "Ni", "Ni", "Ni", "Ni", "Ni", "Ni", "Ni", "Ni", "Ni", "Ni", "Ni", "Ni", "Ni", "Ni", "Ni", "Ni", "Ni", "Ni", "Ni", "Ni", "Ni", "Ni", "Ni", "Ni", "Ni", "Ni", "Ni", "Ni", "Ni", "Ni", "Ni", "Ni", "Ni", "Ni", "Ni", "Ni", "Ni", "Ni", "Ni", "Ni", "Ni", "Ni", "Ni", "Ni", "Ni", "Ni", "Ni", "Ni", "Ni", "Ni", "Ni", "Ni", "Ni", "Ni", "Ni", "Ni", "Ni", "Ni", "Ni", "Ni", "Ni", "Ni", "Ni", "Ni", "Ni", "Ni", "Ni", "Ni", "Ni"], "cell": [[10.4352, 0.0, 0.0], [0.0, 10.4352, 0.0], [0.0, 0.0, 10.4352]], "positions": [[0.001141, 0.002503, 0.005775], [0.001141, 1.85184, 1.855112], [1.850478, 0.002503, 1.855112], [1.850478, 1.85184, 0.005775], [0.001141, 0.002503, 3.46622], [0.001141, 1.742524, 5.223375], [1.741162, 0.002503, 5.223375], [1.75573, 1.757092, 3.507497], [0.001141, 0.002503, 6.98053], [0.001141, 1.85184, 8.591638], [1.850478, 0.002503, 8.591638], [1.75573, 1.757092, 6.939253], [0.001141, 3.462948, 0.005775], [0.001141, 5.220103, 1.745796], [1.75573, 3.504225, 1.760364], [1.741162, 5.220103, 0.005775], [0.001141, 3.523554, 3.526826], [0.001141, 5.220103, 5.223375], [1.752806, 3.488532, 5.223375], [1.752806, 5.220103, 3.491804], [0.001141, 3.523554, 6.919924], [0.001141, 5.220103, 8.700954], [1.75573, 3.504225, 8.686387], [1.752806, 5.220103, 6.954946], [0.001141, 6.977258, 0.005775], [0.001141, 8.588366, 1.855112], [1.75573, 6.935981, 1.760364], [1.850478, 8.588366, 0.005775], [0.001141, 6.916652, 3.526826], [0.001141, 8.697682, 5.223375], [1.752806, 6.951674, 5.223375], [1.75573, 8.683115, 3.507497], [0.001141, 6.916652, 6.919924], [0.001141, 8.588366, 8.591638], [1.75573, 6.935981, 8.686387], [1.75573, 8.683115, 6.939253], [3.461586, 0.002503, 0.005775], [3.502863, 1.757092, 1.760364], [5.218741, 0.002503, 1.745796], [5.218741, 1.742524, 0.005775], [3.522193, 0.002503, 3.526826], [3.48717, 1.754168, 5.223375], [5.218741, 0.002503, 5.223375], [5.218741, 1.754168, 3.491804], [3.522193, 0.002503, 6.919924], [3.502863, 1.757092, 8.686387], [5.218741, 0.002503, 8.700954], [5.218741, 1.754168, 6.954946], [3.522193, 3.523554, 0.005775], [3.48717, 5.220103, 1.75744], [5.218741, 3.488532, 1.75744], [5.218741, 5.220103, 0.005775], [3.486317, 3.487679, 3.490951], [3.486283, 5.220103, 5.223375], [5.218741, 3.487645, 5.223375], [5.218741, 5.220103, 3.490917], [3.486317, 3.487679, 6.9558], [3.48717, 5.220103, 8.689311], [5.218741, 3.488532, 8.689311], [5.218741, 5.220103, 6.955833], [3.522193, 6.916652, 0.005775], [3.502863, 8.683115, 1.760364], [5.218741, 6.951674, 1.75744], [5.218741, 8.697682, 0.005775], [3.486317, 6.952528, 3.490951], [3.48717, 8.686039, 5.223375], [5.218741, 6.952561, 5.223375], [5.218741, 8.686039, 3.491804], [3.486317, 6.952528, 6.9558], [3.502863, 8.683115, 8.686387], [5.218741, 6.951674, 8.689311], [5.218741, 8.686039, 6.954946], [6.975897, 0.002503, 0.005775], [6.93462, 1.757092, 1.760364], [8.587005, 0.002503, 1.855112], [8.587005, 1.85184, 0.005775], [6.91529, 0.002503, 3.526826], [6.950313, 1.754168, 5.223375], [8.696321, 0.002503, 5.223375], [8.681753, 1.757092, 3.507497], [6.91529, 0.002503, 6.919924], [6.93462, 1.757092, 8.686387], [8.587005, 0.002503, 8.591638], [8.681753, 1.757092, 6.939253], [6.91529, 3.523554, 0.005775], [6.950313, 5.220103, 1.75744], [8.681753, 3.504225, 1.760364], [8.696321, 5.220103, 0.005775], [6.951166, 3.487679, 3.490951], [6.951199, 5.220103, 5.223375], [8.684677, 3.488532, 5.223375], [8.684677, 5.220103, 3.491804], [6.951166, 3.487679, 6.9558], [6.950313, 5.220103, 8.689311], [8.681753, 3.504225, 8.686387], [8.684677, 5.220103, 6.954946], [6.91529, 6.916652, 0.005775], [6.93462, 8.683115, 1.760364], [8.681753, 6.935981, 1.760364], [8.587005, 8.588366, 0.005775], [6.951166, 6.952528, 3.490951], [6.950313, 8.686039, 5.223375], [8.684677, 6.951674, 5.223375], [8.681753, 8.683115, 3.507497], [6.951166, 6.952528, 6.9558], [6.93462, 8.683115, 8.686387], [8.681753, 6.935981, 8.686387], [8.681753, 8.683115, 6.939253]]}, "relaxed_by_dft_angstrom": {"symbols": ["Sr", "Ni", "Ni", "Ni", "Ni", "Ni", "Ni", "Ni", "Ni", "Ni", "Ni", "Ni", "Ni", "Ni", "Ni", "Ni", "Ni", "Ni", "Ni", "Ni", "Ni", "Ni", "Ni", "Ni", "Ni", "Ni", "Ni", "Ni", "Ni", "Ni", "Ni", "Ni", "Ni", "Ni", "Ni", "Ni", "Ni", "Ni", "Ni", "Ni", "Ni", "Ni", "Ni", "Ni", "Ni", "Ni", "Ni", "Ni", "Ni", "Ni", "Ni", "Ni", "Ni", "Ni", "Ni", "Ni", "Ni", "Ni", "Ni", "Ni", "Ni", "Ni", "Ni", "Ni", "Ni", "Ni", "Ni", "Ni", "Ni", "Ni", "Ni", "Ni", "Ni", "Ni", "Ni", "Ni", "Ni", "Ni", "Ni", "Ni", "Ni", "Ni", "Ni", "Ni", "Ni", "Ni", "Ni", "Ni", "Ni", "Ni", "Ni", "Ni", "Ni", "Ni", "Ni", "Ni", "Ni", "Ni", "Ni", "Ni", "Ni", "Ni", "Ni", "Ni", "Ni", "Ni", "Ni", "Ni"], "cell": [[10.4352, 0.0, 0.0], [0.0, 10.4352, 0.0], [0.0, 0.0, 10.4352]], "positions": [[0.001141, 0.002503, 0.005775], [0.001141, 1.851769, 1.855041], [1.850407, 0.002503, 1.855041], [1.850407, 1.851769, 0.005775], [0.001141, 0.002503, 3.471628], [0.001141, 1.74293, 5.223375], [1.741569, 0.002503, 5.223375], [1.753618, 1.75498, 3.506208], [0.001141, 0.002503, 6.975122], [0.001141, 1.851769, 8.59171], [1.850407, 0.002503, 8.59171], [1.753618, 1.75498, 6.940543], [0.001141, 3.468356, 0.005775], [0.001141, 5.220103, 1.746202], [1.753618, 3.502936, 1.758252], [1.741569, 5.220103, 0.005775], [0.001141, 3.523216, 3.526488], [0.001141, 5.220103, 5.223375], [1.751993, 3.487327, 5.223375], [1.751993, 5.220103, 3.490599], [0.001141, 3.523216, 6.920262], [0.001141, 5.220103, 8.700548], [1.753618, 3.502936, 8.688498], [1.751993, 5.220103, 6.956151], [0.001141, 6.97185, 0.005775], [0.001141, 8.588438, 1.855041], [1.753618, 6.937271, 1.758252], [1.850407, 8.588438, 0.005775], [0.001141, 6.91699, 3.526488], [0.001141, 8.697276, 5.223375], [1.751993, 6.952879, 5.223375], [1.753618, 8.685226, 3.506208], [0.001141, 6.91699, 6.920262], [0.001141, 8.588438, 8.59171], [1.753618, 6.937271, 8.688498], [1.753618, 8.685226, 6.940543], [3.466994, 0.002503, 0.005775], [3.501574, 1.75498, 1.758252], [5.218741, 0.002503, 1.746202], [5.218741, 1.74293, 0.005775], [3.521854, 0.002503, 3.526488], [3.485965, 1.753355, 5.223375], [5.218741, 0.002503, 5.223375], [5.218741, 1.753355, 3.490599], [3.521854, 0.002503, 6.920262], [3.501574, 1.75498, 8.688498], [5.218741, 0.002503, 8.700548], [5.218741, 1.753355, 6.956151], [3.521854, 3.523216, 0.005775], [3.485965, 5.220103, 1.756627], [5.218741, 3.487327, 1.756627], [5.218741, 5.220103, 0.005775], [3.485548, 3.48691, 3.490182], [3.485681, 5.220103, 5.223375], [5.218741, 3.487043, 5.223375], [5.218741, 5.220103, 3.490315], [3.485548, 3.48691, 6.956568], [3.485965, 5.220103, 8.690123], [5.218741, 3.487327, 8.690123], [5.218741, 5.220103, 6.956436], [3.521854, 6.91699, 0.005775], [3.501574, 8.685226, 1.758252], [5.218741, 6.952879, 1.756627], [5.218741, 8.697276, 0.005775], [3.485548, 6.953296, 3.490182], [3.485965, 8.686851, 5.223375], [5.218741, 6.953164, 5.223375], [5.218741, 8.686851, 3.490599], [3.485548, 6.953296, 6.956568], [3.501574, 8.685226, 8.688498], [5.218741, 6.952879, 8.690123], [5.218741, 8.686851, 6.956151], [6.970489, 0.002503, 0.005775], [6.935909, 1.75498, 1.758252], [8.587076, 0.002503, 1.855041], [8.587076, 1.851769, 0.005775], [6.915628, 0.002503, 3.526488], [6.951517, 1.753355, 5.223375], [8.695914, 0.002503, 5.223375], [8.683864, 1.75498, 3.506208], [6.915628, 0.002503, 6.920262], [6.935909, 1.75498, 8.688498], [8.587076, 0.002503, 8.59171], [8.683864, 1.75498, 6.940543], [6.915628, 3.523216, 0.005775], [6.951517, 5.220103, 1.756627], [8.683864, 3.502936, 1.758252], [8.695914, 5.220103, 0.005775], [6.951934, 3.48691, 3.490182], [6.951802, 5.220103, 5.223375], [8.685489, 3.487327, 5.223375], [8.685489, 5.220103, 3.490599], [6.951934, 3.48691, 6.956568], [6.951517, 5.220103, 8.690123], [8.683864, 3.502936, 8.688498], [8.685489, 5.220103, 6.956151], [6.915628, 6.91699, 0.005775], [6.935909, 8.685226, 1.758252], [8.683864, 6.937271, 1.758252], [8.587076, 8.588438, 0.005775], [6.951934, 6.953296, 3.490182], [6.951517, 8.686851, 5.223375], [8.685489, 6.952879, 5.223375], [8.683864, 8.685226, 3.506208], [6.951934, 6.953296, 6.956568], [6.935909, 8.685226, 8.688498], [8.683864, 6.937271, 8.688498], [8.683864, 8.685226, 6.940543]]}}, {"cell": "clean Σ5(210) tilt boundary", "dft_version": "0.2.0", "k_mesh": [5, 4, 2], "energy_eV": -514375.4687607335, "stress_GPa": [[2.1371, 0.0001, -0.1348], [0.0001, 3.2277, -0.0637], [-0.1348, -0.0637, -0.5934]], "total_site_moment_bohr_magnetons": 72.12, "start_made_by": "relaxation in the learned potential PET-OMat", "start_angstrom": {"symbols": ["Ni", "Ni", "Ni", "Ni", "Ni", "Ni", "Ni", "Ni", "Ni", "Ni", "Ni", "Ni", "Ni", "Ni", "Ni", "Ni", "Ni", "Ni", "Ni", "Ni", "Ni", "Ni", "Ni", "Ni", "Ni", "Ni", "Ni", "Ni", "Ni", "Ni", "Ni", "Ni", "Ni", "Ni", "Ni", "Ni", "Ni", "Ni", "Ni", "Ni", "Ni", "Ni", "Ni", "Ni", "Ni", "Ni", "Ni", "Ni", "Ni", "Ni", "Ni", "Ni", "Ni", "Ni", "Ni", "Ni", "Ni", "Ni", "Ni", "Ni", "Ni", "Ni", "Ni", "Ni", "Ni", "Ni", "Ni", "Ni", "Ni", "Ni", "Ni", "Ni", "Ni", "Ni", "Ni", "Ni", "Ni", "Ni", "Ni", "Ni", "Ni", "Ni", "Ni", "Ni", "Ni", "Ni", "Ni", "Ni"], "cell": [[6.9568, 0.0, 0.0], [0.0, 7.777939, -0.0], [-0.028987, 1.490772, 17.769768]], "positions": [[1.725689, 1.976491, 14.00694], [3.465594, 3.524766, 14.529342], [1.725414, 5.067471, 15.390601], [1.724205, 2.766764, 16.230009], [3.46329, 4.294978, 16.908952], [6.940482, 1.99427, 17.748361], [1.750888, 2.046204, 0.839851], [3.490792, 3.594479, 1.362253], [3.485547, 1.214253, 2.464736], [1.741833, 2.018969, 4.109696], [1.741341, 7.460923, 3.548519], [6.948535, 8.245686, 12.904457], [1.735941, 1.999016, 11.820674], [3.474649, 3.552001, 11.259497], [3.475516, 1.204352, 10.425096], [1.737266, 2.798121, 9.601908], [1.737673, 8.230225, 8.861344], [3.477462, 2.002513, 8.084547], [1.73902, 3.568457, 7.284646], [1.739609, 1.229714, 6.507849], [3.479215, 2.772849, 5.767285], [3.480165, 0.477648, 4.944097], [3.464889, 5.86546, 14.00694], [5.204794, 7.413736, 14.529342], [3.464614, 8.956441, 15.390601], [3.463405, 6.655733, 16.230009], [5.20249, 8.183947, 16.908952], [1.722882, 5.88324, 17.748361], [3.490088, 5.935173, 0.839851], [5.229992, 7.483448, 1.362253], [5.224747, 5.103223, 2.464736], [3.481033, 5.907939, 4.109696], [3.480541, 3.571954, 3.548519], [1.730935, 4.356716, 12.904457], [3.475141, 5.887986, 11.820674], [5.213849, 7.44097, 11.259497], [5.214716, 5.093322, 10.425096], [3.476466, 6.68709, 9.601908], [3.476873, 4.341256, 8.861344], [5.216662, 5.891482, 8.084547], [3.47822, 7.457426, 7.284646], [3.478809, 5.118683, 6.507849], [5.218415, 6.661819, 5.767285], [5.219365, 4.366617, 4.944097], [5.204089, 1.976491, 14.00694], [6.943994, 3.524766, 14.529342], [5.203814, 5.067471, 15.390601], [5.202605, 2.766764, 16.230009], [6.94169, 4.294978, 16.908952], [3.462082, 1.99427, 17.748361], [5.229288, 2.046204, 0.839851], [6.969192, 3.594479, 1.362253], [6.963947, 1.214253, 2.464736], [5.220233, 2.018969, 4.109696], [5.219741, 7.460923, 3.548519], [3.470135, 8.245686, 12.904457], [5.214341, 1.999016, 11.820674], [6.953049, 3.552001, 11.259497], [6.953916, 1.204352, 10.425096], [5.215666, 2.798121, 9.601908], [5.216073, 8.230225, 8.861344], [6.955862, 2.002513, 8.084547], [5.21742, 3.568457, 7.284646], [5.218009, 1.229714, 6.507849], [6.957615, 2.772849, 5.767285], [6.958565, 0.477648, 4.944097], [6.943289, 5.86546, 14.00694], [1.726394, 7.413736, 14.529342], [6.943014, 8.956441, 15.390601], [6.941805, 6.655733, 16.230009], [1.72409, 8.183947, 16.908952], [5.201282, 5.88324, 17.748361], [6.968488, 5.935173, 0.839851], [1.751592, 7.483448, 1.362253], [1.746347, 5.103223, 2.464736], [6.959433, 5.907939, 4.109696], [6.958941, 3.571954, 3.548519], [5.209335, 4.356716, 12.904457], [6.953541, 5.887986, 11.820674], [1.735449, 7.44097, 11.259497], [1.736316, 5.093322, 10.425096], [6.954866, 6.68709, 9.601908], [6.955273, 4.341256, 8.861344], [1.738262, 5.891482, 8.084547], [6.95662, 7.457426, 7.284646], [6.957209, 5.118683, 6.507849], [1.740015, 6.661819, 5.767285], [1.740965, 4.366617, 4.944097]]}, "relaxed_by_dft_angstrom": {"symbols": ["Ni", "Ni", "Ni", "Ni", "Ni", "Ni", "Ni", "Ni", "Ni", "Ni", "Ni", "Ni", "Ni", "Ni", "Ni", "Ni", "Ni", "Ni", "Ni", "Ni", "Ni", "Ni", "Ni", "Ni", "Ni", "Ni", "Ni", "Ni", "Ni", "Ni", "Ni", "Ni", "Ni", "Ni", "Ni", "Ni", "Ni", "Ni", "Ni", "Ni", "Ni", "Ni", "Ni", "Ni", "Ni", "Ni", "Ni", "Ni", "Ni", "Ni", "Ni", "Ni", "Ni", "Ni", "Ni", "Ni", "Ni", "Ni", "Ni", "Ni", "Ni", "Ni", "Ni", "Ni", "Ni", "Ni", "Ni", "Ni", "Ni", "Ni", "Ni", "Ni", "Ni", "Ni", "Ni", "Ni", "Ni", "Ni", "Ni", "Ni", "Ni", "Ni", "Ni", "Ni", "Ni", "Ni", "Ni", "Ni"], "cell": [[6.9568, 0.0, 0.0], [0.0, 7.777939, 0.0], [-0.028987, 1.490772, 17.769768]], "positions": [[1.725985, 1.972552, 14.000252], [3.465675, 3.532944, 14.53777], [1.725301, 5.07047, 15.395501], [1.724402, 2.764962, 16.223142], [3.463093, 4.296779, 16.915819], [6.940594, 1.991271, 17.74346], [1.750807, 2.038026, 0.831423], [3.490496, 3.598417, 1.368941], [3.485881, 1.221099, 2.466996], [1.742325, 2.009432, 4.12137], [1.741879, 7.462393, 3.549347], [6.948201, 8.238841, 12.902197], [1.735403, 1.997546, 11.819846], [3.474157, 3.561537, 11.247823], [3.475233, 1.210341, 10.416541], [1.736974, 2.797215, 9.600503], [1.737571, 8.229402, 8.856808], [3.477402, 2.004237, 8.085435], [1.739079, 3.566733, 7.283758], [1.739711, 1.230537, 6.512385], [3.479508, 2.773755, 5.76869], [3.480449, 0.471659, 4.952652], [3.465185, 5.861522, 14.000252], [5.204875, 7.421913, 14.53777], [3.464501, 8.95944, 15.395501], [3.463602, 6.653932, 16.223142], [5.202293, 8.185749, 16.915819], [1.722994, 5.880241, 17.74346], [3.490007, 5.926995, 0.831423], [5.229696, 7.487387, 1.368941], [5.225081, 5.110068, 2.466996], [3.481525, 5.898402, 4.12137], [3.481079, 3.573424, 3.549347], [1.730601, 4.349871, 12.902197], [3.474603, 5.886515, 11.819846], [5.213357, 7.450507, 11.247823], [5.214433, 5.09931, 10.416541], [3.476174, 6.686184, 9.600503], [3.476771, 4.340433, 8.856808], [5.216602, 5.893207, 8.085435], [3.478279, 7.455702, 7.283758], [3.478911, 5.119506, 6.512385], [5.218708, 6.662724, 5.76869], [5.219649, 4.360629, 4.952652], [5.204385, 1.972552, 14.000252], [6.944075, 3.532944, 14.53777], [5.203701, 5.07047, 15.395501], [5.202802, 2.764962, 16.223142], [6.941493, 4.296779, 16.915819], [3.462194, 1.991271, 17.74346], [5.229207, 2.038026, 0.831423], [6.968896, 3.598417, 1.368941], [6.964281, 1.221099, 2.466996], [5.220725, 2.009432, 4.12137], [5.220279, 7.462393, 3.549347], [3.469801, 8.238841, 12.902197], [5.213803, 1.997546, 11.819846], [6.952557, 3.561537, 11.247823], [6.953633, 1.210341, 10.416541], [5.215374, 2.797215, 9.600503], [5.215971, 8.229402, 8.856808], [6.955802, 2.004237, 8.085435], [5.217479, 3.566733, 7.283758], [5.218111, 1.230537, 6.512385], [6.957908, 2.773755, 5.76869], [6.958849, 0.471659, 4.952652], [6.943585, 5.861522, 14.000252], [1.726475, 7.421913, 14.53777], [6.942901, 8.95944, 15.395501], [6.942002, 6.653932, 16.223142], [1.723893, 8.185749, 16.915819], [5.201394, 5.880241, 17.74346], [6.968407, 5.926995, 0.831423], [1.751296, 7.487387, 1.368941], [1.746681, 5.110068, 2.466996], [6.959925, 5.898402, 4.12137], [6.959479, 3.573424, 3.549347], [5.209001, 4.349871, 12.902197], [6.953003, 5.886515, 11.819846], [1.734957, 7.450507, 11.247823], [1.736033, 5.09931, 10.416541], [6.954574, 6.686184, 9.600503], [6.955171, 4.340433, 8.856808], [1.738202, 5.893207, 8.085435], [6.956679, 7.455702, 7.283758], [6.957311, 5.119506, 6.512385], [1.740308, 6.662724, 5.76869], [1.741249, 4.360629, 4.952652]]}}, {"cell": "Σ5(210) tilt boundary with one Sr", "site": "in place of one Ni, 1.2 Å from site 3, 3 neighbours at 2.46–2.61 Å and the next at 2.85", "energy_from_the_grain_eV": -2.458, "dft_version": "0.2.0", "k_mesh": [5, 4, 2], "energy_eV": -512083.64314210135, "stress_GPa": [[-1.8798, 0.0027, -0.1428], [0.0027, -0.7149, 1.2924], [-0.1428, 1.2924, -6.0083]], "total_site_moment_bohr_magnetons": 68.91, "start_made_by": "relaxation in the learned potential PET-OMat", "start_angstrom": {"symbols": ["Ni", "Ni", "Ni", "Ni", "Ni", "Ni", "Ni", "Ni", "Ni", "Ni", "Ni", "Ni", "Ni", "Ni", "Ni", "Ni", "Ni", "Ni", "Ni", "Ni", "Ni", "Ni", "Ni", "Ni", "Ni", "Ni", "Ni", "Ni", "Ni", "Ni", "Ni", "Ni", "Ni", "Ni", "Ni", "Ni", "Ni", "Ni", "Ni", "Ni", "Ni", "Ni", "Ni", "Ni", "Ni", "Ni", "Ni", "Ni", "Ni", "Ni", "Ni", "Ni", "Ni", "Ni", "Ni", "Ni", "Ni", "Ni", "Ni", "Ni", "Ni", "Ni", "Ni", "Ni", "Ni", "Ni", "Ni", "Ni", "Ni", "Ni", "Ni", "Ni", "Ni", "Ni", "Ni", "Ni", "Ni", "Ni", "Sr", "Ni", "Ni", "Ni", "Ni", "Ni", "Ni", "Ni", "Ni", "Ni"], "cell": [[6.9568, 0.0, 0.0], [0.0, 7.777939, 0.0], [-0.028987, 1.490772, 17.769768]], "positions": [[1.718809, 1.579677, 14.071733], [3.466602, 3.176004, 14.528811], [1.789153, 4.678441, 15.493207], [1.757197, 2.38726, 16.315186], [3.463415, 3.929261, 17.016817], [6.94118, 1.666782, 17.810407], [1.746577, 1.724805, 0.874877], [3.490969, 3.264961, 1.45569], [3.48531, 1.050189, 2.452756], [1.748831, 2.192083, 3.963942], [1.743564, 7.641002, 3.585989], [6.945046, 10.176604, 12.727443], [2.096912, 2.075548, 11.864644], [3.471555, 3.818366, 11.090545], [3.473991, 1.51664, 10.085219], [1.698301, 3.02066, 9.581784], [1.700348, 8.461184, 8.715627], [3.478051, 2.242875, 7.9352], [1.728734, 3.771734, 7.241274], [1.735007, 1.44383, 6.411523], [3.479935, 2.970759, 5.699389], [3.481453, 0.66886, 4.917822], [3.465364, 5.552376, 14.026041], [5.168489, 7.023398, 14.754377], [3.464513, 8.60451, 15.500961], [3.464596, 6.27487, 16.337171], [5.201278, 7.836214, 17.026568], [1.721347, 5.541909, 17.824795], [3.489701, 5.61251, 0.896864], [5.247847, 7.166076, 1.460456], [5.242236, 4.967837, 2.469511], [3.482368, 6.079379, 4.008585], [3.482294, 3.781375, 3.563772], [1.780137, 4.216721, 12.913702], [3.474525, 6.010206, 11.829637], [4.921723, 7.707612, 10.944733], [5.231116, 5.354449, 10.378411], [3.476374, 6.809894, 9.413194], [3.477296, 4.519148, 8.773414], [5.248064, 6.098511, 8.025099], [3.478707, 7.672527, 7.206428], [3.479286, 5.323821, 6.468525], [5.215536, 6.844643, 5.734466], [5.211617, 4.551108, 4.938923], [5.213409, 1.577986, 14.07276], [6.942901, 3.09362, 14.877197], [5.140155, 4.67897, 15.493761], [5.170994, 2.387674, 16.315541], [6.941433, 3.973968, 17.045382], [3.462811, 1.645306, 17.836572], [5.233221, 1.72472, 0.875583], [6.9698, 3.282067, 1.487125], [6.964328, 1.056216, 2.459502], [5.216394, 2.192018, 3.96392], [5.221044, 7.641016, 3.585204], [3.466342, 8.029592, 13.051274], [4.838055, 2.0748, 11.868317], [6.953147, 3.959282, 11.11713], [6.953691, 1.471867, 10.423632], [5.252612, 3.019787, 9.584595], [5.25338, 8.461662, 8.717267], [6.955283, 2.228406, 8.029559], [5.227979, 3.771889, 7.241806], [5.223866, 1.443692, 6.411943], [6.957755, 2.960909, 5.736889], [6.959495, 0.668352, 4.918929], [6.943714, 5.24463, 14.158274], [1.762865, 7.023814, 14.758571], [6.943477, 8.556912, 15.502262], [6.942295, 6.276207, 16.276331], [1.725516, 7.836363, 17.027788], [5.204282, 5.541874, 17.825433], [6.968552, 5.60801, 0.849036], [1.73434, 7.166792, 1.46101], [1.728747, 4.968649, 2.469887], [6.960668, 6.078305, 4.017659], [6.960796, 3.767664, 3.606707], [5.15503, 4.220031, 12.911632], [6.953667, 7.164625, 12.535357], [2.02713, 7.706535, 10.943159], [1.719133, 5.354728, 10.37763], [6.954786, 6.921318, 9.592025], [6.954797, 4.581023, 8.800064], [1.70672, 6.097969, 8.025203], [6.956396, 7.660927, 7.209551], [6.957504, 5.31762, 6.44078], [1.743533, 6.844744, 5.735088], [1.750758, 4.551286, 4.938997]]}, "relaxed_by_dft_angstrom": {"symbols": ["Ni", "Ni", "Ni", "Ni", "Ni", "Ni", "Ni", "Ni", "Ni", "Ni", "Ni", "Ni", "Ni", "Ni", "Ni", "Ni", "Ni", "Ni", "Ni", "Ni", "Ni", "Ni", "Ni", "Ni", "Ni", "Ni", "Ni", "Ni", "Ni", "Ni", "Ni", "Ni", "Ni", "Ni", "Ni", "Ni", "Ni", "Ni", "Ni", "Ni", "Ni", "Ni", "Ni", "Ni", "Ni", "Ni", "Ni", "Ni", "Ni", "Ni", "Ni", "Ni", "Ni", "Ni", "Ni", "Ni", "Ni", "Ni", "Ni", "Ni", "Ni", "Ni", "Ni", "Ni", "Ni", "Ni", "Ni", "Ni", "Ni", "Ni", "Ni", "Ni", "Ni", "Ni", "Ni", "Ni", "Ni", "Ni", "Sr", "Ni", "Ni", "Ni", "Ni", "Ni", "Ni", "Ni", "Ni", "Ni"], "cell": [[6.9568, 0.0, 0.0], [0.0, 7.777939, 0.0], [-0.028987, 1.490772, 17.769768]], "positions": [[1.75992, 1.676099, 14.070377], [3.46472, 3.260624, 14.604753], [1.779457, 4.76969, 15.498066], [1.748463, 2.470127, 16.319798], [3.462982, 4.011318, 17.009571], [6.940437, 1.747657, 17.803581], [1.744785, 1.81465, 0.880945], [3.490873, 3.357915, 1.425094], [3.485088, 1.11933, 2.467192], [1.745685, 2.128908, 4.018433], [1.745819, 7.581924, 3.571822], [6.949913, 10.179176, 12.759979], [2.030235, 2.025269, 11.803723], [3.474213, 3.734576, 11.128106], [3.474726, 1.448157, 10.104868], [1.708282, 2.96854, 9.560651], [1.701086, 8.402675, 8.726593], [3.477734, 2.183503, 7.94472], [1.730329, 3.716658, 7.236215], [1.735927, 1.383334, 6.423609], [3.479584, 2.916252, 5.705385], [3.480741, 0.608148, 4.919339], [3.464992, 5.60577, 14.029083], [5.151795, 7.103349, 14.746164], [3.465313, 8.680711, 15.504295], [3.463765, 6.358918, 16.33927], [5.206387, 7.915826, 17.010168], [1.717627, 5.629932, 17.819721], [3.489524, 5.704596, 0.890919], [5.245622, 7.251905, 1.43216], [5.234428, 5.02619, 2.478783], [3.48186, 6.014411, 4.049989], [3.481523, 3.714778, 3.554004], [1.784275, 4.169085, 12.942369], [3.475193, 5.951863, 11.822224], [4.924747, 7.628049, 10.953108], [5.226727, 5.28347, 10.377722], [3.475841, 6.760912, 9.414235], [3.476692, 4.469206, 8.781035], [5.244923, 6.039285, 8.025323], [3.478339, 7.612704, 7.209066], [3.478973, 5.265862, 6.471524], [5.216741, 6.791101, 5.735102], [5.213541, 4.492642, 4.932515], [5.172734, 1.678522, 14.06837], [6.942836, 3.164861, 14.855986], [5.148858, 4.770219, 15.498528], [5.178404, 2.470289, 16.31957], [6.94104, 4.043746, 17.036102], [3.462441, 1.733983, 17.829424], [5.234717, 1.814485, 0.88138], [6.969439, 3.369833, 1.4548], [6.963846, 1.114752, 2.47334], [5.217885, 2.129126, 4.018303], [5.217585, 7.582364, 3.571668], [3.468564, 8.0533, 13.029758], [4.918452, 2.024139, 11.80039], [6.952784, 3.863429, 11.10449], [6.953513, 1.413847, 10.398552], [5.243331, 2.968545, 9.559676], [5.252404, 8.402795, 8.727006], [6.955794, 2.166591, 8.020517], [5.226216, 3.716832, 7.236026], [5.222349, 1.383346, 6.423649], [6.957922, 2.908183, 5.733783], [6.959134, 0.605196, 4.918788], [6.943309, 5.325121, 14.178643], [1.778501, 7.102728, 14.748637], [6.942437, 8.640934, 15.469143], [6.941644, 6.364226, 16.276267], [1.71962, 7.916197, 17.010277], [5.20681, 5.629827, 17.820029], [6.96841, 5.699933, 0.854665], [1.736152, 7.252592, 1.431948], [1.735864, 5.027321, 2.47923], [6.959854, 6.016839, 4.052588], [6.960199, 3.707797, 3.586844], [5.15256, 4.165966, 12.945897], [6.95115, 7.153923, 12.530703], [2.024676, 7.628511, 10.953278], [1.723772, 5.283481, 10.378309], [6.9546, 6.856729, 9.583169], [6.95516, 4.527955, 8.798279], [1.709657, 6.038987, 8.025185], [6.956515, 7.601838, 7.214414], [6.957332, 5.262139, 6.444754], [1.742083, 6.79109, 5.735247], [1.747778, 4.492831, 4.93264]]}}, {"cell": "Σ5(210) tilt boundary with one Sr", "site": "in place of one Ni, 0.0 Å from site 3, 12 neighbours at 2.72–2.76 Å and the next at 3.43", "energy_from_the_grain_eV": -2.315, "dft_version": "0.2.0", "k_mesh": [5, 4, 2], "energy_eV": -512083.60948840063, "stress_GPa": [[-1.08, -0.0003, -0.1346], [-0.0003, 0.0096, -0.0566], [-0.1346, -0.0566, -4.9616]], "total_site_moment_bohr_magnetons": 69.2, "start_made_by": "relaxation in the learned potential PET-OMat", "start_angstrom": {"symbols": ["Ni", "Ni", "Ni", "Ni", "Ni", "Ni", "Ni", "Ni", "Ni", "Ni", "Ni", "Ni", "Ni", "Ni", "Ni", "Ni", "Ni", "Ni", "Ni", "Ni", "Ni", "Ni", "Ni", "Ni", "Ni", "Ni", "Ni", "Ni", "Ni", "Ni", "Ni", "Ni", "Ni", "Ni", "Ni", "Ni", "Ni", "Ni", "Ni", "Ni", "Ni", "Ni", "Ni", "Ni", "Ni", "Ni", "Ni", "Ni", "Ni", "Ni", "Ni", "Ni", "Ni", "Ni", "Ni", "Sr", "Ni", "Ni", "Ni", "Ni", "Ni", "Ni", "Ni", "Ni", "Ni", "Ni", "Ni", "Ni", "Ni", "Ni", "Ni", "Ni", "Ni", "Ni", "Ni", "Ni", "Ni", "Ni", "Ni", "Ni", "Ni", "Ni", "Ni", "Ni", "Ni", "Ni", "Ni", "Ni"], "cell": [[6.9568, 0.0, 0.0], [0.0, 7.777939, 0.0], [-0.028987, 1.490772, 17.769768]], "positions": [[1.563652, 2.029169, 14.056995], [3.465862, 3.436921, 14.552635], [1.721204, 5.057043, 15.444336], [1.723532, 2.774685, 16.299147], [3.463745, 4.306571, 16.942943], [6.941268, 2.015494, 17.824711], [1.745212, 2.068521, 0.897419], [3.490684, 3.611255, 1.387816], [3.485969, 1.238363, 2.501243], [1.741694, 2.029667, 4.101639], [1.742273, 7.473768, 3.578805], [6.946625, 8.183793, 12.915655], [1.55519, 2.04494, 11.786602], [3.473603, 3.44471, 11.253435], [3.476583, 1.246563, 10.275249], [1.737556, 2.786091, 9.546592], [1.742446, 8.228546, 8.765146], [3.477457, 2.017964, 8.004143], [1.741829, 3.569901, 7.246155], [1.739226, 1.238385, 6.464593], [3.479169, 2.784758, 5.736804], [3.48004, 0.484135, 4.947592], [3.465567, 5.723784, 14.050844], [5.290045, 7.406259, 14.760286], [3.464293, 9.019452, 15.55367], [3.464225, 6.669101, 16.236764], [5.194401, 8.199427, 17.021334], [1.738667, 5.8911, 17.782781], [3.490488, 5.946707, 0.881706], [5.226865, 7.518844, 1.424645], [5.217955, 5.121049, 2.487261], [3.481022, 5.913209, 4.120249], [3.480335, 3.596897, 3.552029], [1.70914, 4.320488, 12.910185], [3.473554, 5.725053, 11.781088], [5.299582, 7.425419, 11.043455], [5.213235, 5.070298, 10.378724], [3.476027, 6.68132, 9.597047], [3.476501, 4.327138, 8.835994], [5.201423, 5.880758, 8.057075], [3.478102, 7.450378, 7.254987], [3.478609, 5.118334, 6.491487], [5.216203, 6.661823, 5.763639], [5.221421, 4.374715, 4.939443], [5.367832, 2.030272, 14.05746], [6.944671, 3.623398, 14.64643], [5.208592, 5.05659, 15.444679], [5.204978, 2.774592, 16.299345], [6.942177, 4.296843, 16.988734], [3.462707, 2.041219, 17.843099], [5.235333, 2.06874, 0.897467], [6.969213, 3.640327, 1.391152], [6.964483, 1.23432, 2.498637], [5.221006, 2.029674, 4.101378], [5.217859, 7.473727, 3.578926], [3.469363, 8.227418, 12.906866], [5.391273, 2.04539, 11.786429], [6.952513, 3.641953, 11.143215], [6.953039, 1.201853, 10.283042], [5.214576, 2.786607, 9.546316], [5.211322, 8.228336, 8.765053], [6.955798, 2.007438, 8.020363], [5.214412, 3.569829, 7.245945], [5.218343, 1.238553, 6.46442], [6.957918, 2.784789, 5.742648], [6.958496, 0.484268, 4.943542], [6.943094, 5.88423, 14.016394], [1.640388, 7.406513, 14.758801], [6.942926, 8.968607, 15.544525], [6.942909, 6.625933, 16.337443], [1.732616, 8.199459, 17.021145], [5.186964, 5.890985, 17.782548], [6.96841, 5.956609, 0.903722], [1.754707, 7.518445, 1.424652], [1.753921, 5.121771, 2.487056], [6.959526, 5.913564, 4.109884], [6.958627, 3.59074, 3.551247], [5.23002, 4.320164, 12.910444], [6.95297, 5.89672, 11.813312], [1.64899, 7.425059, 11.042034], [1.737108, 5.069991, 10.378208], [6.954187, 6.631224, 9.503367], [6.955256, 4.324051, 8.791274], [1.752845, 5.881126, 8.056913], [6.956477, 7.455142, 7.240031], [6.957033, 5.12443, 6.486507], [1.742072, 6.66188, 5.76352], [1.738807, 4.374774, 4.939355]]}, "relaxed_by_dft_angstrom": {"symbols": ["Ni", "Ni", "Ni", "Ni", "Ni", "Ni", "Ni", "Ni", "Ni", "Ni", "Ni", "Ni", "Ni", "Ni", "Ni", "Ni", "Ni", "Ni", "Ni", "Ni", "Ni", "Ni", "Ni", "Ni", "Ni", "Ni", "Ni", "Ni", "Ni", "Ni", "Ni", "Ni", "Ni", "Ni", "Ni", "Ni", "Ni", "Ni", "Ni", "Ni", "Ni", "Ni", "Ni", "Ni", "Ni", "Ni", "Ni", "Ni", "Ni", "Ni", "Ni", "Ni", "Ni", "Ni", "Ni", "Sr", "Ni", "Ni", "Ni", "Ni", "Ni", "Ni", "Ni", "Ni", "Ni", "Ni", "Ni", "Ni", "Ni", "Ni", "Ni", "Ni", "Ni", "Ni", "Ni", "Ni", "Ni", "Ni", "Ni", "Ni", "Ni", "Ni", "Ni", "Ni", "Ni", "Ni", "Ni", "Ni"], "cell": [[6.9568, 0.0, 0.0], [0.0, 7.777939, 0.0], [-0.028987, 1.490772, 17.769768]], "positions": [[1.568692, 2.035744, 14.056936], [3.465643, 3.436643, 14.562589], [1.720866, 5.06507, 15.447517], [1.72443, 2.779556, 16.298219], [3.463183, 4.308552, 16.945105], [6.940471, 2.016633, 17.818354], [1.74669, 2.06555, 0.897804], [3.490637, 3.608806, 1.39106], [3.485767, 1.23383, 2.499251], [1.741976, 2.029998, 4.101922], [1.742741, 7.474099, 3.575399], [6.94829, 8.19732, 12.912664], [1.570116, 2.048359, 11.784812], [3.474271, 3.446099, 11.24], [3.475991, 1.24434, 10.281303], [1.738867, 2.789996, 9.5469], [1.74125, 8.229797, 8.771252], [3.477601, 2.017038, 8.005282], [1.741333, 3.569979, 7.245851], [1.738453, 1.23845, 6.467108], [3.479482, 2.783774, 5.73694], [3.480237, 0.485583, 4.945509], [3.465409, 5.718937, 14.055722], [5.293315, 7.398776, 14.761807], [3.46365, 9.01864, 15.54929], [3.463633, 6.672355, 16.241734], [5.196338, 8.200783, 17.014862], [1.738102, 5.89227, 17.788444], [3.489959, 5.946355, 0.883252], [5.228667, 7.514915, 1.421017], [5.217264, 5.117723, 2.488311], [3.481361, 5.913896, 4.117861], [3.48096, 3.596369, 3.555243], [1.707981, 4.317503, 12.910335], [3.474189, 5.719585, 11.778033], [5.298872, 7.4154, 11.041902], [5.214883, 5.074655, 10.377602], [3.476147, 6.6823, 9.593602], [3.476698, 4.328881, 8.831519], [5.201415, 5.88187, 8.053649], [3.478122, 7.452471, 7.25558], [3.478724, 5.119924, 6.487723], [5.216137, 6.66379, 5.760404], [5.222335, 4.376333, 4.938595], [5.363002, 2.036851, 14.056696], [6.944283, 3.61683, 14.647483], [5.208167, 5.064478, 15.447482], [5.202478, 2.77924, 16.298103], [6.941454, 4.302997, 16.986408], [3.461918, 2.03761, 17.84133], [5.233065, 2.065555, 0.897407], [6.968793, 3.632914, 1.394275], [6.9642, 1.233803, 2.49445], [5.221066, 2.029969, 4.102024], [5.218744, 7.474072, 3.575452], [3.469813, 8.212629, 12.910461], [5.377795, 2.047195, 11.78461], [6.952417, 3.629112, 11.146486], [6.953781, 1.199064, 10.302683], [5.213594, 2.790202, 9.546964], [5.212607, 8.229595, 8.771406], [6.9558, 2.007096, 8.028329], [5.215119, 3.569988, 7.2458], [5.219299, 1.238343, 6.467179], [6.957801, 2.78432, 5.745752], [6.958669, 0.48649, 4.940449], [6.943366, 5.885257, 14.017785], [1.636842, 7.399133, 14.76078], [6.942816, 8.968882, 15.530181], [6.942014, 6.632269, 16.342434], [1.7294, 8.200567, 17.014813], [5.186248, 5.892436, 17.788363], [6.96816, 5.953591, 0.905665], [1.752259, 7.514739, 1.420972], [1.754282, 5.117759, 2.488159], [6.959834, 5.915184, 4.106733], [6.959281, 3.589828, 3.554627], [5.231679, 4.317448, 12.910035], [6.953332, 5.896186, 11.812822], [1.650862, 7.414937, 11.040509], [1.735462, 5.07403, 10.377398], [6.954396, 6.637645, 9.501028], [6.955105, 4.330303, 8.794437], [1.753217, 5.881893, 8.053676], [6.956667, 7.456151, 7.238507], [6.957246, 5.124742, 6.484563], [1.7425, 6.663819, 5.760349], [1.738254, 4.37625, 4.938549]]}}, {"cell": "Σ5(210) tilt boundary with one Sr", "site": "in place of one Ni, with the grains slid, 15 neighbours at 2.60–3.12 Å and the next at 3.33", "energy_from_the_grain_eV": -2.247, "dft_version": "0.2.0", "k_mesh": [5, 4, 2], "energy_eV": -512083.638217732, "stress_GPa": [[-1.1154, 0.0078, -0.1252], [0.0078, -0.6752, 0.3539], [-0.1252, 0.3539, -3.7656]], "total_site_moment_bohr_magnetons": 69.37, "start_made_by": "relaxation in the learned potential PET-OMat", "start_angstrom": {"symbols": ["Ni", "Ni", "Ni", "Ni", "Ni", "Ni", "Ni", "Ni", "Ni", "Ni", "Ni", "Ni", "Ni", "Ni", "Ni", "Ni", "Ni", "Ni", "Ni", "Ni", "Ni", "Ni", "Ni", "Ni", "Ni", "Ni", "Ni", "Ni", "Ni", "Ni", "Ni", "Ni", "Ni", "Ni", "Ni", "Ni", "Ni", "Ni", "Ni", "Ni", "Ni", "Ni", "Ni", "Ni", "Ni", "Ni", "Ni", "Ni", "Sr", "Ni", "Ni", "Ni", "Ni", "Ni", "Ni", "Ni", "Ni", "Ni", "Ni", "Ni", "Ni", "Ni", "Ni", "Ni", "Ni", "Ni", "Ni", "Ni", "Ni", "Ni", "Ni", "Ni", "Ni", "Ni", "Ni", "Ni", "Ni", "Ni", "Ni", "Ni", "Ni", "Ni", "Ni", "Ni", "Ni", "Ni", "Ni", "Ni"], "cell": [[6.9568, 0.0, 0.0], [0.0, 7.777939, 0.0], [-0.028987, 1.490772, 17.769768]], "positions": [[1.746276, 1.923871, 14.252791], [3.470964, 3.444223, 13.541695], [1.975137, 4.363336, 15.164858], [2.011807, 1.589286, 16.441814], [3.458785, 3.372218, 17.019536], [6.939342, 0.853066, 17.834699], [1.77576, 1.021434, 0.919299], [3.488278, 2.576941, 1.621124], [3.488133, 0.297701, 2.525715], [1.739906, 1.81756, 3.301219], [1.723646, 7.2745, 3.838775], [6.949669, 8.894962, 12.849792], [1.729534, 2.688732, 11.996186], [3.472535, 4.257648, 11.219363], [3.472887, 1.903502, 10.494413], [1.734721, 3.466061, 9.692089], [1.734587, 8.906266, 8.923191], [3.474607, 2.668961, 8.199359], [1.737831, 4.264475, 7.375081], [1.734573, 1.918442, 6.539231], [3.47588, 3.46813, 6.006174], [3.480796, 1.052247, 4.935533], [3.470918, 5.860191, 14.159757], [5.256852, 7.355435, 13.661011], [3.467489, 7.960497, 15.241358], [3.461652, 5.694013, 16.442794], [5.134495, 7.191849, 17.068732], [1.739972, 4.90651, 17.886598], [3.48917, 4.928496, 0.973928], [5.265923, 6.452755, 1.660499], [5.228057, 4.168321, 2.478332], [3.486935, 5.717992, 3.341675], [3.488006, 3.368563, 3.832773], [1.730508, 5.003168, 12.781392], [3.472104, 6.596452, 11.974774], [5.219906, 8.141281, 11.258933], [5.213902, 5.804555, 10.469578], [3.473664, 7.362342, 9.692766], [3.474441, 5.022003, 8.908064], [5.213662, 6.562879, 8.18975], [3.475668, 8.156328, 7.37679], [3.476628, 5.808094, 6.529628], [5.212787, 7.36629, 6.00552], [5.21499, 4.926745, 4.935739], [5.19601, 1.923856, 14.253082], [6.950379, 3.470364, 13.568209], [4.95797, 4.363659, 15.170611], [4.912732, 1.594643, 16.442271], [6.944265, 3.22797, 16.474224], [3.460722, 0.924695, 18.061154], [5.202087, 1.021885, 0.919444], [6.966896, 2.569504, 1.613892], [6.966726, 0.2916, 2.408797], [5.23432, 1.817547, 3.301823], [5.252447, 7.27433, 3.838824], [3.471285, 8.851242, 12.831554], [5.213972, 2.688768, 11.996678], [6.950649, 4.260619, 11.21627], [6.951294, 1.905528, 10.48813], [5.212486, 3.465936, 9.6922], [5.213968, 8.906328, 8.923037], [6.953029, 2.66995, 8.196318], [5.21358, 4.264379, 7.375074], [5.218404, 1.918363, 6.539241], [6.954311, 3.474924, 6.006264], [6.960114, 1.045626, 4.925635], [6.94969, 5.732045, 14.246021], [1.684494, 7.35501, 13.661318], [6.945387, 8.140789, 15.343626], [6.937087, 5.917349, 16.44123], [1.786139, 7.18902, 17.067657], [5.181103, 4.904453, 17.885335], [6.966652, 4.880387, 0.963235], [1.711009, 6.452416, 1.660246], [1.74819, 4.168445, 2.4783], [6.965285, 5.698199, 3.353916], [6.966585, 3.361458, 3.839385], [5.212539, 5.002373, 12.783168], [6.949903, 6.585886, 12.010752], [1.724674, 8.141017, 11.259233], [1.732176, 5.804697, 10.469225], [6.951976, 7.356824, 9.701329], [6.952715, 5.021488, 8.905376], [1.735633, 6.562866, 8.189761], [6.953997, 8.152401, 7.379296], [6.954914, 5.809918, 6.526279], [1.73876, 7.366204, 6.005835], [1.747815, 4.926769, 4.935694]]}, "relaxed_by_dft_angstrom": {"symbols": ["Ni", "Ni", "Ni", "Ni", "Ni", "Ni", "Ni", "Ni", "Ni", "Ni", "Ni", "Ni", "Ni", "Ni", "Ni", "Ni", "Ni", "Ni", "Ni", "Ni", "Ni", "Ni", "Ni", "Ni", "Ni", "Ni", "Ni", "Ni", "Ni", "Ni", "Ni", "Ni", "Ni", "Ni", "Ni", "Ni", "Ni", "Ni", "Ni", "Ni", "Ni", "Ni", "Ni", "Ni", "Ni", "Ni", "Ni", "Ni", "Sr", "Ni", "Ni", "Ni", "Ni", "Ni", "Ni", "Ni", "Ni", "Ni", "Ni", "Ni", "Ni", "Ni", "Ni", "Ni", "Ni", "Ni", "Ni", "Ni", "Ni", "Ni", "Ni", "Ni", "Ni", "Ni", "Ni", "Ni", "Ni", "Ni", "Ni", "Ni", "Ni", "Ni", "Ni", "Ni", "Ni", "Ni", "Ni", "Ni"], "cell": [[6.9568, 0.0, 0.0], [0.0, 7.777939, 0.0], [-0.028987, 1.490772, 17.769768]], "positions": [[1.748942, 1.916061, 14.259338], [3.471796, 3.438781, 13.528666], [1.985551, 4.34406, 15.146769], [2.003118, 1.597239, 16.447671], [3.460846, 3.371478, 17.017107], [6.938165, 0.863089, 17.853913], [1.77923, 1.031381, 0.933627], [3.487564, 2.581709, 1.617289], [3.486914, 0.287835, 2.518053], [1.739317, 1.825404, 3.284318], [1.721103, 7.278291, 3.841912], [6.949591, 8.908329, 12.84153], [1.730416, 2.691171, 11.998215], [3.473302, 4.24578, 11.234176], [3.473568, 1.898192, 10.503727], [1.735275, 3.465088, 9.695536], [1.735325, 8.908212, 8.93361], [3.475453, 2.668255, 8.198661], [1.738206, 4.257319, 7.383498], [1.73794, 1.900628, 6.547431], [3.477146, 3.465109, 6.003425], [3.481036, 1.057412, 4.926298], [3.46914, 5.866368, 14.165872], [5.256746, 7.352203, 13.639694], [3.465517, 7.951859, 15.23868], [3.460497, 5.681981, 16.449222], [5.132969, 7.198364, 17.054176], [1.743229, 4.918129, 17.90142], [3.488082, 4.948235, 0.971898], [5.262493, 6.454035, 1.652701], [5.225237, 4.163379, 2.469562], [3.485525, 5.722038, 3.322399], [3.486406, 3.372962, 3.835819], [1.730609, 5.013625, 12.785756], [3.472665, 6.600197, 11.975508], [5.219849, 8.131403, 11.267673], [5.213658, 5.797911, 10.482518], [3.474403, 7.360559, 9.692937], [3.474927, 5.022247, 8.921273], [5.21408, 6.561394, 8.190384], [3.476447, 8.148764, 7.385012], [3.477559, 5.791255, 6.536713], [5.214963, 7.360019, 6.00369], [5.21847, 4.935134, 4.927659], [5.193094, 1.915874, 14.260032], [6.949846, 3.461777, 13.548908], [4.949419, 4.350253, 15.152495], [4.920892, 1.599775, 16.44757], [6.942952, 3.240082, 16.467237], [3.460255, 0.940823, 18.059537], [5.19745, 1.031765, 0.933256], [6.965999, 2.571005, 1.617254], [6.965298, 0.289304, 2.404823], [5.232047, 1.825351, 3.284283], [5.251608, 7.278065, 3.842192], [3.471796, 8.865014, 12.827952], [5.214684, 2.691368, 11.998562], [6.951319, 4.252007, 11.229049], [6.951885, 1.900489, 10.500298], [5.213432, 3.465006, 9.695525], [5.214476, 8.908193, 8.933625], [6.953856, 2.66821, 8.199413], [5.214716, 4.257272, 7.38356], [5.217022, 1.900623, 6.547323], [6.955556, 3.462084, 6.007601], [6.960013, 1.058765, 4.917775], [6.950283, 5.734133, 14.253476], [1.683809, 7.352742, 13.637502], [6.947008, 8.132248, 15.319588], [6.936473, 5.927514, 16.441031], [1.786776, 7.197109, 17.053254], [5.176359, 4.917242, 17.900824], [6.966231, 4.891035, 0.963501], [1.712953, 6.454109, 1.652264], [1.748436, 4.163578, 2.469771], [6.964113, 5.708921, 3.32486], [6.96465, 3.375223, 3.846164], [5.212676, 5.013873, 12.787628], [6.950451, 6.586294, 12.008201], [1.726053, 8.131428, 11.267437], [1.733459, 5.798088, 10.482165], [6.952675, 7.355334, 9.700587], [6.95335, 5.022672, 8.916147], [1.736878, 6.561447, 8.190272], [6.954814, 8.145287, 7.387063], [6.95588, 5.790517, 6.534585], [1.739203, 7.359943, 6.003703], [1.744334, 4.935321, 4.92765]]}}, {"cell": "clean Σ9(221) tilt boundary", "dft_version": "0.2.0", "k_mesh": [5, 5, 2], "energy_eV": -561138.5082560682, "stress_GPa": [[1.4584, -0.0, 0.0], [-0.0, -0.1694, -0.0], [0.0, -0.0, -0.5328]], "total_site_moment_bohr_magnetons": 76.3, "start_made_by": "relaxation in the learned potential PET-OMat", "start_angstrom": {"symbols": ["Ni", "Ni", "Ni", "Ni", "Ni", "Ni", "Ni", "Ni", "Ni", "Ni", "Ni", "Ni", "Ni", "Ni", "Ni", "Ni", "Ni", "Ni", "Ni", "Ni", "Ni", "Ni", "Ni", "Ni", "Ni", "Ni", "Ni", "Ni", "Ni", "Ni", "Ni", "Ni", "Ni", "Ni", "Ni", "Ni", "Ni", "Ni", "Ni", "Ni", "Ni", "Ni", "Ni", "Ni", "Ni", "Ni", "Ni", "Ni", "Ni", "Ni", "Ni", "Ni", "Ni", "Ni", "Ni", "Ni", "Ni", "Ni", "Ni", "Ni", "Ni", "Ni", "Ni", "Ni", "Ni", "Ni", "Ni", "Ni", "Ni", "Ni", "Ni", "Ni", "Ni", "Ni", "Ni", "Ni", "Ni", "Ni", "Ni", "Ni", "Ni", "Ni", "Ni", "Ni", "Ni", "Ni", "Ni", "Ni", "Ni", "Ni", "Ni", "Ni", "Ni", "Ni", "Ni", "Ni"], "cell": [[7.378801, -0.0, -0.0], [0.0, 7.378801, -0.0], [0.0, 0.0, 19.057389]], "positions": [[3.07473, 4.954453, 14.376013], [4.304531, 1.265053, 15.427289], [3.07473, 3.251976, 15.909833], [4.304531, 5.379614, 16.408877], [3.07473, 7.372618, 17.054974], [4.304531, 2.057032, 17.678856], [3.07473, 4.133414, 18.191449], [4.304531, 6.157367, 18.790021], [0.61513, 0.814702, 0.331964], [1.84493, 2.904012, 0.885254], [0.61513, 4.940148, 1.484586], [1.84493, 6.964101, 2.083158], [0.61513, 1.661682, 2.595752], [1.84493, 3.724896, 3.219634], [0.61513, 5.717901, 3.86573], [1.84493, 0.466738, 4.364774], [1.84493, 6.941376, 13.893469], [3.07473, 1.690213, 13.394425], [1.84493, 3.683218, 12.748328], [3.07473, 5.746432, 12.124446], [1.84493, 0.444014, 11.611853], [3.07473, 2.467966, 11.013281], [1.84493, 4.504102, 10.413949], [3.07473, 6.593412, 9.860659], [1.84493, 1.250748, 9.261327], [3.07473, 3.2747, 8.662755], [1.84493, 5.351082, 8.150161], [3.07473, 0.035496, 7.526279], [1.84493, 2.0285, 6.880183], [3.07473, 4.156139, 6.381139], [1.84493, 6.143061, 5.898594], [3.07473, 2.453661, 4.847318], [5.534331, 4.954453, 14.376013], [6.764131, 1.265053, 15.427289], [5.534331, 3.251976, 15.909833], [6.764131, 5.379614, 16.408877], [5.534331, 7.372618, 17.054974], [6.764131, 2.057032, 17.678856], [5.534331, 4.133414, 18.191449], [6.764131, 6.157367, 18.790021], [3.07473, 0.814702, 0.331964], [4.304531, 2.904012, 0.885254], [3.07473, 4.940148, 1.484586], [4.304531, 6.964101, 2.083158], [3.07473, 1.661682, 2.595752], [4.304531, 3.724896, 3.219634], [3.07473, 5.717901, 3.86573], [4.304531, 0.466738, 4.364774], [4.304531, 6.941376, 13.893469], [5.534331, 1.690213, 13.394425], [4.304531, 3.683218, 12.748328], [5.534331, 5.746432, 12.124446], [4.304531, 0.444014, 11.611853], [5.534331, 2.467966, 11.013281], [4.304531, 4.504102, 10.413949], [5.534331, 6.593412, 9.860659], [4.304531, 1.250748, 9.261327], [5.534331, 3.2747, 8.662755], [4.304531, 5.351082, 8.150161], [5.534331, 0.035496, 7.526279], [4.304531, 2.0285, 6.880183], [5.534331, 4.156139, 6.381139], [4.304531, 6.143061, 5.898594], [5.534331, 2.453661, 4.847318], [0.61513, 4.954453, 14.376013], [1.84493, 1.265053, 15.427289], [0.61513, 3.251976, 15.909833], [1.84493, 5.379614, 16.408877], [0.61513, 7.372618, 17.054974], [1.84493, 2.057032, 17.678856], [0.61513, 4.133414, 18.191449], [1.84493, 6.157367, 18.790021], [5.534331, 0.814702, 0.331964], [6.764131, 2.904012, 0.885254], [5.534331, 4.940148, 1.484586], [6.764131, 6.964101, 2.083158], [5.534331, 1.661682, 2.595752], [6.764131, 3.724896, 3.219634], [5.534331, 5.717901, 3.86573], [6.764131, 0.466738, 4.364774], [6.764131, 6.941376, 13.893469], [0.61513, 1.690213, 13.394425], [6.764131, 3.683218, 12.748328], [0.61513, 5.746432, 12.124446], [6.764131, 0.444014, 11.611853], [0.61513, 2.467966, 11.013281], [6.764131, 4.504102, 10.413949], [0.61513, 6.593412, 9.860659], [6.764131, 1.250748, 9.261327], [0.61513, 3.2747, 8.662755], [6.764131, 5.351082, 8.150161], [0.61513, 0.035496, 7.526279], [6.764131, 2.0285, 6.880183], [0.61513, 4.156139, 6.381139], [6.764131, 6.143061, 5.898594], [0.61513, 2.453661, 4.847318]]}, "relaxed_by_dft_angstrom": {"symbols": ["Ni", "Ni", "Ni", "Ni", "Ni", "Ni", "Ni", "Ni", "Ni", "Ni", "Ni", "Ni", "Ni", "Ni", "Ni", "Ni", "Ni", "Ni", "Ni", "Ni", "Ni", "Ni", "Ni", "Ni", "Ni", "Ni", "Ni", "Ni", "Ni", "Ni", "Ni", "Ni", "Ni", "Ni", "Ni", "Ni", "Ni", "Ni", "Ni", "Ni", "Ni", "Ni", "Ni", "Ni", "Ni", "Ni", "Ni", "Ni", "Ni", "Ni", "Ni", "Ni", "Ni", "Ni", "Ni", "Ni", "Ni", "Ni", "Ni", "Ni", "Ni", "Ni", "Ni", "Ni", "Ni", "Ni", "Ni", "Ni", "Ni", "Ni", "Ni", "Ni", "Ni", "Ni", "Ni", "Ni", "Ni", "Ni", "Ni", "Ni", "Ni", "Ni", "Ni", "Ni", "Ni", "Ni", "Ni", "Ni", "Ni", "Ni", "Ni", "Ni", "Ni", "Ni", "Ni", "Ni"], "cell": [[7.378801, 0.0, 0.0], [0.0, 7.378801, 0.0], [0.0, 0.0, 19.057389]], "positions": [[3.07473, 4.957067, 14.374823], [4.304531, 1.267666, 15.428479], [3.07473, 3.258985, 15.918489], [4.304531, 5.375549, 16.419784], [3.07473, 7.376169, 17.06123], [4.304531, 2.056796, 17.678115], [3.07473, 4.130511, 18.196071], [4.304531, 6.160526, 18.795124], [0.61513, 0.817953, 0.330651], [1.84493, 2.90076, 0.886568], [0.61513, 4.936989, 1.479484], [1.84493, 6.967003, 2.078536], [0.61513, 1.661918, 2.596492], [1.84493, 3.721346, 3.213377], [0.61513, 5.721965, 3.854824], [1.84493, 0.459728, 4.356119], [1.84493, 6.948386, 13.884813], [3.07473, 1.686149, 13.383518], [1.84493, 3.686769, 12.742072], [3.07473, 5.746197, 12.125187], [1.84493, 0.441111, 11.607231], [3.07473, 2.471125, 11.008178], [1.84493, 4.507354, 10.415262], [3.07473, 6.590161, 9.859345], [1.84493, 1.247589, 9.266429], [3.07473, 3.277603, 8.667377], [1.84493, 5.351318, 8.149421], [3.07473, 0.031945, 7.532536], [1.84493, 2.032565, 6.891089], [3.07473, 4.149129, 6.389794], [1.84493, 6.140448, 5.899784], [3.07473, 2.451047, 4.846129], [5.534331, 4.957067, 14.374823], [6.764131, 1.267666, 15.428479], [5.534331, 3.258985, 15.918489], [6.764131, 5.375549, 16.419784], [5.534331, 7.376169, 17.06123], [6.764131, 2.056796, 17.678115], [5.534331, 4.130511, 18.196071], [6.764131, 6.160526, 18.795124], [3.07473, 0.817953, 0.330651], [4.304531, 2.90076, 0.886568], [3.07473, 4.936989, 1.479484], [4.304531, 6.967003, 2.078536], [3.07473, 1.661918, 2.596492], [4.304531, 3.721346, 3.213377], [3.07473, 5.721965, 3.854824], [4.304531, 0.459728, 4.356119], [4.304531, 6.948386, 13.884813], [5.534331, 1.686149, 13.383518], [4.304531, 3.686769, 12.742072], [5.534331, 5.746197, 12.125187], [4.304531, 0.441111, 11.607231], [5.534331, 2.471125, 11.008178], [4.304531, 4.507354, 10.415262], [5.534331, 6.590161, 9.859345], [4.304531, 1.247589, 9.266429], [5.534331, 3.277603, 8.667377], [4.304531, 5.351318, 8.149421], [5.534331, 0.031945, 7.532536], [4.304531, 2.032565, 6.891089], [5.534331, 4.149129, 6.389794], [4.304531, 6.140448, 5.899784], [5.534331, 2.451047, 4.846129], [0.61513, 4.957067, 14.374823], [1.84493, 1.267666, 15.428479], [0.61513, 3.258985, 15.918489], [1.84493, 5.375549, 16.419784], [0.61513, 7.376169, 17.06123], [1.84493, 2.056796, 17.678115], [0.61513, 4.130511, 18.196071], [1.84493, 6.160526, 18.795124], [5.534331, 0.817953, 0.330651], [6.764131, 2.90076, 0.886568], [5.534331, 4.936989, 1.479484], [6.764131, 6.967003, 2.078536], [5.534331, 1.661918, 2.596492], [6.764131, 3.721346, 3.213377], [5.534331, 5.721965, 3.854824], [6.764131, 0.459728, 4.356119], [6.764131, 6.948386, 13.884813], [0.61513, 1.686149, 13.383518], [6.764131, 3.686769, 12.742072], [0.61513, 5.746197, 12.125187], [6.764131, 0.441111, 11.607231], [0.61513, 2.471125, 11.008178], [6.764131, 4.507354, 10.415262], [0.61513, 6.590161, 9.859345], [6.764131, 1.247589, 9.266429], [0.61513, 3.277603, 8.667377], [6.764131, 5.351318, 8.149421], [0.61513, 0.031945, 7.532536], [6.764131, 2.032565, 6.891089], [0.61513, 4.149129, 6.389794], [6.764131, 6.140448, 5.899784], [0.61513, 2.451047, 4.846129]]}}, {"cell": "Σ9(221) tilt boundary with one Sr", "site": "interstitial, with like sites only 2.36 Å apart, 12 neighbours at 2.71–2.94 Å and the next at 3.29", "energy_from_the_grain_eV": -2.154, "dft_version": "0.2.0", "k_mesh": [5, 5, 2], "energy_eV": -564691.1222514083, "stress_GPa": [[-2.9141, 0.2868, -0.341], [0.2868, -5.3209, -0.9741], [-0.341, -0.9741, -9.2597]], "total_site_moment_bohr_magnetons": 74.55, "start_made_by": "relaxation in the learned potential PET-OMat", "start_angstrom": {"symbols": ["Ni", "Ni", "Ni", "Ni", "Ni", "Ni", "Ni", "Ni", "Ni", "Ni", "Ni", "Ni", "Ni", "Ni", "Ni", "Ni", "Ni", "Ni", "Ni", "Ni", "Ni", "Ni", "Ni", "Ni", "Ni", "Ni", "Ni", "Ni", "Ni", "Ni", "Ni", "Ni", "Ni", "Ni", "Ni", "Ni", "Ni", "Ni", "Ni", "Ni", "Ni", "Ni", "Ni", "Ni", "Ni", "Ni", "Ni", "Ni", "Ni", "Ni", "Ni", "Ni", "Ni", "Ni", "Ni", "Ni", "Ni", "Ni", "Ni", "Ni", "Ni", "Ni", "Ni", "Ni", "Ni", "Ni", "Ni", "Ni", "Ni", "Ni", "Ni", "Ni", "Ni", "Ni", "Ni", "Ni", "Ni", "Ni", "Ni", "Ni", "Ni", "Ni", "Ni", "Ni", "Ni", "Ni", "Ni", "Ni", "Ni", "Ni", "Ni", "Ni", "Ni", "Ni", "Ni", "Ni", "Sr"], "cell": [[7.378801, 0.0, 0.0], [0.0, 7.378801, 0.0], [0.0, 0.0, 19.057389]], "positions": [[3.120074, 5.070376, 14.39817], [4.325744, 1.32976, 15.406194], [3.086006, 3.296069, 15.824393], [4.327083, 5.38073, 16.393684], [3.087411, 7.388797, 16.958833], [4.313978, 2.075585, 17.589306], [3.080417, 4.118271, 18.101558], [4.305245, 6.157737, 18.663663], [0.60638, 0.824692, 0.214846], [1.840367, 2.876482, 0.769276], [0.598894, 4.918757, 1.361535], [1.826708, 6.925586, 1.824974], [0.59079, 1.682802, 2.505448], [1.81712, 3.679031, 3.007501], [0.624782, 5.562514, 3.895068], [1.825157, 0.306309, 3.925827], [1.897481, 7.026789, 13.934693], [3.113166, 1.789675, 13.42636], [1.890399, 3.784523, 12.832569], [3.130338, 5.844859, 12.195176], [1.901294, 0.530792, 11.704902], [3.135991, 2.58793, 11.125879], [1.913375, 4.618932, 10.53069], [3.148145, 6.670738, 9.958815], [1.915707, 1.343898, 9.471736], [3.157262, 3.414443, 8.814394], [1.955799, 5.434557, 8.244355], [3.16152, 0.102543, 7.738608], [0.680439, 0.955596, 5.730244], [1.839364, 2.179006, 7.293339], [1.925088, 6.338543, 5.939787], [3.115644, 1.064495, 5.647782], [5.578368, 5.083118, 14.397927], [6.778649, 1.329568, 15.408153], [5.546823, 3.304047, 15.824242], [6.785673, 5.382943, 16.407967], [5.550453, 7.385791, 16.967361], [6.769753, 2.081077, 17.592965], [5.540463, 4.127177, 18.110163], [6.767011, 6.156812, 18.701896], [3.07546, 0.821867, 0.194349], [4.300549, 2.881742, 0.759804], [3.070271, 4.903986, 1.320798], [4.310661, 6.939352, 1.850992], [3.067771, 1.670399, 2.482697], [4.304056, 3.661508, 3.025471], [3.083156, 5.755949, 3.580983], [4.377382, 0.342857, 3.981179], [4.352806, 7.034294, 13.917795], [5.571846, 1.785385, 13.413019], [4.356343, 3.791769, 12.817663], [5.584011, 5.858679, 12.186011], [4.356891, 0.541355, 11.683885], [5.591762, 2.591374, 11.099691], [4.366013, 4.634959, 10.503313], [5.588493, 6.696933, 9.936395], [4.373393, 1.356053, 9.422681], [5.596383, 3.446704, 8.806642], [4.372381, 5.429678, 8.151918], [5.634522, 0.135936, 7.637752], [4.461112, 2.15607, 7.192332], [5.694289, 4.253943, 6.39144], [4.421716, 6.401041, 5.907869], [5.477805, 2.281953, 4.889914], [0.650669, 5.073704, 14.408804], [1.858835, 1.330876, 15.410129], [0.625637, 3.299285, 15.833719], [1.86803, 5.38122, 16.392191], [0.624245, 7.389205, 16.972945], [1.848393, 2.074974, 17.593917], [0.621824, 4.124226, 18.114348], [1.845495, 6.149833, 18.659352], [5.543352, 0.81677, 0.20189], [6.760321, 2.893571, 0.768472], [5.517506, 4.931893, 1.351902], [6.768959, 6.9169, 1.935253], [5.53055, 1.662091, 2.450646], [6.679494, 3.698129, 3.021932], [5.523802, 5.587447, 3.878172], [6.688051, 0.334625, 4.064892], [6.812907, 7.038751, 13.911627], [0.65, 1.780425, 13.423459], [6.808292, 3.785597, 12.829878], [0.671139, 5.84193, 12.213087], [6.814342, 0.540522, 11.668524], [0.667913, 2.583894, 11.126295], [6.816268, 4.632549, 10.543294], [0.678214, 6.669588, 9.99563], [6.826281, 1.372335, 9.386232], [0.66937, 3.442203, 8.868311], [6.801253, 5.47465, 8.269402], [0.68761, 0.061311, 7.790713], [6.803849, 2.271642, 7.09484], [0.65926, 4.339016, 6.635318], [6.831021, 6.282337, 5.938814], [0.40321, 2.980121, 4.827709], [3.11558, 3.874306, 5.543284]]}, "relaxed_by_dft_angstrom": {"symbols": ["Ni", "Ni", "Ni", "Ni", "Ni", "Ni", "Ni", "Ni", "Ni", "Ni", "Ni", "Ni", "Ni", "Ni", "Ni", "Ni", "Ni", "Ni", "Ni", "Ni", "Ni", "Ni", "Ni", "Ni", "Ni", "Ni", "Ni", "Ni", "Ni", "Ni", "Ni", "Ni", "Ni", "Ni", "Ni", "Ni", "Ni", "Ni", "Ni", "Ni", "Ni", "Ni", "Ni", "Ni", "Ni", "Ni", "Ni", "Ni", "Ni", "Ni", "Ni", "Ni", "Ni", "Ni", "Ni", "Ni", "Ni", "Ni", "Ni", "Ni", "Ni", "Ni", "Ni", "Ni", "Ni", "Ni", "Ni", "Ni", "Ni", "Ni", "Ni", "Ni", "Ni", "Ni", "Ni", "Ni", "Ni", "Ni", "Ni", "Ni", "Ni", "Ni", "Ni", "Ni", "Ni", "Ni", "Ni", "Ni", "Ni", "Ni", "Ni", "Ni", "Ni", "Ni", "Ni", "Ni", "Sr"], "cell": [[7.378801, 0.0, 0.0], [0.0, 7.378801, 0.0], [0.0, 0.0, 19.057389]], "positions": [[3.120295, 5.062238, 14.39686], [4.324225, 1.327717, 15.405485], [3.084105, 3.290035, 15.828496], [4.32544, 5.378349, 16.390591], [3.08598, 7.387757, 16.961949], [4.312935, 2.068091, 17.593518], [3.079844, 4.117296, 18.10203], [4.306484, 6.153924, 18.662132], [0.608718, 0.817255, 0.217764], [1.844464, 2.875938, 0.770829], [0.59813, 4.919384, 1.360439], [1.828265, 6.91704, 1.827619], [0.597578, 1.676926, 2.501517], [1.814586, 3.685995, 3.003736], [0.621741, 5.565173, 3.896251], [1.823771, 0.28862, 3.932852], [1.897795, 7.022615, 13.936567], [3.11428, 1.792021, 13.425213], [1.89166, 3.786707, 12.822321], [3.130071, 5.84748, 12.194933], [1.900449, 0.533342, 11.702403], [3.134205, 2.58357, 11.121332], [1.914117, 4.623463, 10.52259], [3.149099, 6.682187, 9.958424], [1.911124, 1.347393, 9.456596], [3.155308, 3.408604, 8.810988], [1.948858, 5.444451, 8.251778], [3.156298, 0.110356, 7.728272], [0.682565, 0.970205, 5.701934], [1.836585, 2.189387, 7.278665], [1.916437, 6.353, 5.948297], [3.106637, 1.06556, 5.642698], [5.578287, 5.071371, 14.397447], [6.778985, 1.326633, 15.408142], [5.545537, 3.29611, 15.829216], [6.784787, 5.381598, 16.400618], [5.549011, 7.383782, 16.967486], [6.76947, 2.074945, 17.595015], [5.540417, 4.125205, 18.108968], [6.76547, 6.15292, 18.695356], [3.076185, 0.813582, 0.203046], [4.298726, 2.880022, 0.76003], [3.073808, 4.906035, 1.3281], [4.317938, 6.932738, 1.861223], [3.065579, 1.666263, 2.484299], [4.317127, 3.662192, 3.021317], [3.083598, 5.757487, 3.587518], [4.384437, 0.347039, 3.99729], [4.353931, 7.028791, 13.926108], [5.573612, 1.789759, 13.41799], [4.355483, 3.791828, 12.811671], [5.584641, 5.858551, 12.189453], [4.357184, 0.542505, 11.690114], [5.589604, 2.58752, 11.099674], [4.363139, 4.637051, 10.505475], [5.589921, 6.703333, 9.945547], [4.370888, 1.355876, 9.416215], [5.591004, 3.440643, 8.807195], [4.370007, 5.431561, 8.169133], [5.62707, 0.130087, 7.648417], [4.467764, 2.145121, 7.176417], [5.689424, 4.259608, 6.426731], [4.41616, 6.417503, 5.916631], [5.493193, 2.301021, 4.878046], [0.652914, 5.06339, 14.404665], [1.858234, 1.327104, 15.408568], [0.624162, 3.292744, 15.837474], [1.86575, 5.379613, 16.387692], [0.62309, 7.387859, 16.973721], [1.84929, 2.06895, 17.597407], [0.62145, 4.122123, 18.111585], [1.845545, 6.145718, 18.654985], [5.544381, 0.810075, 0.206472], [6.761035, 2.890082, 0.766442], [5.521023, 4.929805, 1.353867], [6.769382, 6.915407, 1.934513], [5.532106, 1.660125, 2.448272], [6.687539, 3.694849, 3.025173], [5.529535, 5.590107, 3.877881], [6.686006, 0.333615, 4.071338], [6.814506, 7.032605, 13.920383], [0.651311, 1.784816, 13.424839], [6.80881, 3.786595, 12.820397], [0.671296, 5.844479, 12.210116], [6.815604, 0.54247, 11.676613], [0.669023, 2.585387, 11.121638], [6.814999, 4.634011, 10.538948], [0.676014, 6.680417, 9.991391], [6.825608, 1.374365, 9.38831], [0.667776, 3.442646, 8.856428], [6.803523, 5.477463, 8.275673], [0.677625, 0.071863, 7.769997], [6.803636, 2.255435, 7.091452], [0.653057, 4.347489, 6.627455], [6.824638, 6.291957, 5.947247], [0.415415, 3.003108, 4.833475], [3.126379, 3.88363, 5.540469]]}}, {"cell": "Σ9(221) tilt boundary with one Sr", "site": "interstitial, with like sites only 1.82 Å apart, 20 neighbours at 2.63–3.52 Å and the next at 3.81", "energy_from_the_grain_eV": -2.093, "dft_version": "0.2.0", "k_mesh": [5, 5, 2], "energy_eV": -564691.0054799324, "stress_GPa": [[-1.7826, -0.1589, 1.4397], [-0.1589, -6.5869, -0.7593], [1.4397, -0.7593, -9.5407]], "total_site_moment_bohr_magnetons": 74.19, "start_made_by": "relaxation in the learned potential PET-OMat", "start_angstrom": {"symbols": ["Ni", "Ni", "Ni", "Ni", "Ni", "Ni", "Ni", "Ni", "Ni", "Ni", "Ni", "Ni", "Ni", "Ni", "Ni", "Ni", "Ni", "Ni", "Ni", "Ni", "Ni", "Ni", "Ni", "Ni", "Ni", "Ni", "Ni", "Ni", "Ni", "Ni", "Ni", "Ni", "Ni", "Ni", "Ni", "Ni", "Ni", "Ni", "Ni", "Ni", "Ni", "Ni", "Ni", "Ni", "Ni", "Ni", "Ni", "Ni", "Ni", "Ni", "Ni", "Ni", "Ni", "Ni", "Ni", "Ni", "Ni", "Ni", "Ni", "Ni", "Ni", "Ni", "Ni", "Ni", "Ni", "Ni", "Ni", "Ni", "Ni", "Ni", "Ni", "Ni", "Ni", "Ni", "Ni", "Ni", "Ni", "Ni", "Ni", "Ni", "Ni", "Ni", "Ni", "Ni", "Ni", "Ni", "Ni", "Ni", "Ni", "Ni", "Ni", "Ni", "Ni", "Ni", "Ni", "Ni", "Sr"], "cell": [[7.378801, 0.0, 0.0], [0.0, 7.378801, 0.0], [0.0, 0.0, 19.057389]], "positions": [[3.004837, 5.032722, 14.394104], [4.347003, 1.274265, 15.382951], [3.134994, 3.254016, 15.799791], [4.320356, 5.345741, 16.399712], [3.125156, 7.335466, 16.929591], [4.389002, 2.038084, 17.533398], [3.13855, 4.093753, 18.079899], [4.402855, 6.119512, 18.713436], [0.718501, 0.793941, 0.237504], [1.917461, 2.873578, 0.73538], [0.757938, 4.920549, 1.413218], [2.05751, 6.939893, 1.850756], [0.767775, 1.585091, 2.581564], [2.06994, 3.585479, 2.980322], [0.551461, 4.937048, 4.354144], [0.972535, -0.379542, 3.823132], [1.734803, 6.981498, 13.931843], [3.024772, 1.731372, 13.414769], [1.758635, 3.730005, 12.826888], [2.95265, 5.802696, 12.192582], [1.72858, 0.483178, 11.691401], [2.951782, 2.515272, 11.117652], [1.698049, 4.566656, 10.547635], [2.924432, 6.638311, 9.960232], [1.695508, 1.27704, 9.404332], [2.897992, 3.331862, 8.884395], [1.63081, 5.445986, 8.320781], [2.926894, 0.067084, 7.6414], [1.647484, 2.075114, 7.131082], [2.688657, 4.152343, 6.734331], [1.683822, 6.216866, 5.993713], [3.728259, 3.704669, 4.892179], [5.459318, 5.033234, 14.387521], [6.799297, 1.278357, 15.411116], [5.602992, 3.262125, 15.804334], [6.776572, 5.367636, 16.396652], [5.581078, 7.347257, 16.981249], [6.834486, 2.032292, 17.594638], [5.618779, 4.10485, 18.086314], [6.864744, 6.131393, 18.713296], [3.196053, 0.756061, 0.112609], [4.420967, 2.85595, 0.645732], [3.21155, 4.901382, 1.326757], [4.471566, 6.871578, 2.126086], [3.204799, 1.607994, 2.231465], [4.477078, 3.535411, 2.828756], [2.991753, 5.638835, 3.711222], [6.016065, 0.081009, 4.090577], [4.197642, 6.986511, 13.899186], [5.487403, 1.738782, 13.408999], [4.216322, 3.735323, 12.821687], [5.416364, 5.806028, 12.177169], [4.190072, 0.489963, 11.663895], [5.40661, 2.526307, 11.103608], [4.159476, 4.576656, 10.532041], [5.371194, 6.646081, 9.927736], [4.155892, 1.291805, 9.3674], [5.369522, 3.365312, 8.850513], [4.112663, 5.398725, 8.253471], [5.330373, 0.082479, 7.553941], [4.116645, 2.21246, 7.133057], [5.36709, 4.134908, 6.551366], [4.122323, 5.995672, 5.924085], [5.950792, 2.563909, 4.813969], [0.538147, 5.012347, 14.399486], [1.873266, 1.288311, 15.401921], [0.669819, 3.259213, 15.847497], [1.848434, 5.349036, 16.391344], [0.665779, 7.358031, 16.985596], [1.915677, 2.040348, 17.580273], [0.679838, 4.102908, 18.117484], [1.932946, 6.118675, 18.673826], [5.620391, 0.758812, 0.221085], [6.871961, 2.845983, 0.745115], [5.686909, 4.907365, 1.358069], [6.894775, 6.917564, 1.951026], [5.643563, 1.595441, 2.431311], [6.911153, 3.544729, 2.941519], [5.496105, 5.222836, 4.026817], [7.616083, 0.853805, 5.558103], [6.655684, 6.986764, 13.922071], [0.56214, 1.735336, 13.420351], [6.674827, 3.734526, 12.816632], [0.492681, 5.79736, 12.206918], [6.641861, 0.490332, 11.683344], [0.490463, 2.515837, 11.112505], [6.623423, 4.569644, 10.526994], [0.444579, 6.643894, 9.990292], [6.595922, 1.290532, 9.394588], [0.451226, 3.343767, 8.847029], [6.560881, 5.413264, 8.27013], [0.426475, 0.049661, 7.723561], [6.535928, 2.141857, 7.149888], [0.357027, 4.14536, 6.607266], [6.589553, 6.155368, 5.9728], [1.135118, 2.784089, 4.874816], [3.376143, 0.962486, 4.776363]]}, "relaxed_by_dft_angstrom": {"symbols": ["Ni", "Ni", "Ni", "Ni", "Ni", "Ni", "Ni", "Ni", "Ni", "Ni", "Ni", "Ni", "Ni", "Ni", "Ni", "Ni", "Ni", "Ni", "Ni", "Ni", "Ni", "Ni", "Ni", "Ni", "Ni", "Ni", "Ni", "Ni", "Ni", "Ni", "Ni", "Ni", "Ni", "Ni", "Ni", "Ni", "Ni", "Ni", "Ni", "Ni", "Ni", "Ni", "Ni", "Ni", "Ni", "Ni", "Ni", "Ni", "Ni", "Ni", "Ni", "Ni", "Ni", "Ni", "Ni", "Ni", "Ni", "Ni", "Ni", "Ni", "Ni", "Ni", "Ni", "Ni", "Ni", "Ni", "Ni", "Ni", "Ni", "Ni", "Ni", "Ni", "Ni", "Ni", "Ni", "Ni", "Ni", "Ni", "Ni", "Ni", "Ni", "Ni", "Ni", "Ni", "Ni", "Ni", "Ni", "Ni", "Ni", "Ni", "Ni", "Ni", "Ni", "Ni", "Ni", "Ni", "Sr"], "cell": [[7.378801, 0.0, 0.0], [0.0, 7.378801, 0.0], [0.0, 0.0, 19.057389]], "positions": [[3.004101, 5.024052, 14.391973], [4.348085, 1.273316, 15.38361], [3.138813, 3.25019, 15.805514], [4.327505, 5.348232, 16.398513], [3.129704, 7.338163, 16.936408], [4.392427, 2.032793, 17.53755], [3.138549, 4.095007, 18.079515], [4.401753, 6.119916, 18.712296], [0.719121, 0.789321, 0.237537], [1.913047, 2.87768, 0.736133], [0.748051, 4.918857, 1.410742], [2.056904, 6.937559, 1.848483], [0.753205, 1.585811, 2.564026], [2.051795, 3.590906, 2.989336], [0.52184, 4.948527, 4.356564], [0.991425, -0.375394, 3.823277], [1.733246, 6.977455, 13.932312], [3.017726, 1.733237, 13.416983], [1.754481, 3.730912, 12.819315], [2.951921, 5.802168, 12.192102], [1.72808, 0.484748, 11.690248], [2.948421, 2.515353, 11.115549], [1.697666, 4.566485, 10.539963], [2.924815, 6.642755, 9.960258], [1.69465, 1.284456, 9.394842], [2.896441, 3.330641, 8.871485], [1.63487, 5.443342, 8.316766], [2.925309, 0.074254, 7.641047], [1.645921, 2.082611, 7.119412], [2.698645, 4.159266, 6.714942], [1.672726, 6.215569, 5.994414], [3.766922, 3.690572, 4.909232], [5.458813, 5.023308, 14.38849], [6.801944, 1.277266, 15.40716], [5.606101, 3.256141, 15.81159], [6.784392, 5.367699, 16.391596], [5.587656, 7.346452, 16.977781], [6.841835, 2.030391, 17.593852], [5.619004, 4.102982, 18.088134], [6.86284, 6.126282, 18.708981], [3.20105, 0.759059, 0.124744], [4.415521, 2.857013, 0.647763], [3.200026, 4.898149, 1.330856], [4.462327, 6.864953, 2.114827], [3.192013, 1.613902, 2.233622], [4.458537, 3.550978, 2.834279], [2.992995, 5.605629, 3.730754], [6.06135, 0.081944, 4.077896], [4.196443, 6.980869, 13.90984], [5.481219, 1.739617, 13.411383], [4.212836, 3.733377, 12.817445], [5.412603, 5.80331, 12.180427], [4.188133, 0.491634, 11.670368], [5.405851, 2.522236, 11.103618], [4.157725, 4.57316, 10.529434], [5.369816, 6.648073, 9.93556], [4.153065, 1.299902, 9.367342], [5.374182, 3.362055, 8.845302], [4.111016, 5.396955, 8.258365], [5.32401, 0.081932, 7.5757], [4.12472, 2.209921, 7.127962], [5.383555, 4.148306, 6.554118], [4.116018, 5.994821, 5.941907], [5.96403, 2.554771, 4.823167], [0.538687, 5.006395, 14.396882], [1.875063, 1.284325, 15.400885], [0.67504, 3.254972, 15.850961], [1.854803, 5.35297, 16.386187], [0.668144, 7.359032, 16.985703], [1.920401, 2.034501, 17.583624], [0.681711, 4.103016, 18.11362], [1.936677, 6.117303, 18.67075], [5.626007, 0.761833, 0.218277], [6.868536, 2.852371, 0.745761], [5.68397, 4.904158, 1.360374], [6.888083, 6.919061, 1.939708], [5.628052, 1.59594, 2.424093], [6.893907, 3.541622, 2.956846], [5.487261, 5.224479, 4.051093], [7.635637, 0.858448, 5.561522], [6.655052, 6.980331, 13.926989], [0.556681, 1.736084, 13.418403], [6.671256, 3.733561, 12.813149], [0.49028, 5.797264, 12.203459], [6.641591, 0.489278, 11.685738], [0.487894, 2.515395, 11.111673], [6.620259, 4.56952, 10.524638], [0.44847, 6.65025, 9.98589], [6.598238, 1.291351, 9.388927], [0.44649, 3.343899, 8.840619], [6.567683, 5.413673, 8.27607], [0.429553, 0.055373, 7.716274], [6.542464, 2.134481, 7.135789], [0.368412, 4.165062, 6.59534], [6.578096, 6.171369, 5.981815], [1.119116, 2.798239, 4.875971], [3.391957, 0.953912, 4.768947]]}}, {"cell": "Σ9(221) tilt boundary with one Sr", "site": "in place of one Ni, 0.6 Å from site 2, with like sites only 2.46 Å apart, 13 neighbours at 2.47–3.02 Å and the next at 3.24", "energy_from_the_grain_eV": -1.942, "dft_version": "0.2.0", "k_mesh": [5, 5, 2], "energy_eV": -558846.3144432197, "stress_GPa": [[-1.2238, -0.0, -0.0], [-0.0, -3.0529, 0.2661], [-0.0, 0.2661, -4.3854]], "total_site_moment_bohr_magnetons": 73.91, "start_made_by": "relaxation in the learned potential PET-OMat", "start_angstrom": {"symbols": ["Ni", "Ni", "Ni", "Ni", "Ni", "Ni", "Ni", "Ni", "Ni", "Ni", "Ni", "Ni", "Ni", "Ni", "Ni", "Ni", "Ni", "Ni", "Ni", "Ni", "Ni", "Ni", "Ni", "Ni", "Ni", "Ni", "Ni", "Ni", "Ni", "Ni", "Ni", "Ni", "Ni", "Ni", "Ni", "Ni", "Ni", "Ni", "Ni", "Ni", "Ni", "Ni", "Ni", "Ni", "Ni", "Ni", "Ni", "Ni", "Ni", "Ni", "Ni", "Ni", "Ni", "Ni", "Ni", "Ni", "Ni", "Ni", "Ni", "Ni", "Ni", "Ni", "Ni", "Ni", "Ni", "Ni", "Sr", "Ni", "Ni", "Ni", "Ni", "Ni", "Ni", "Ni", "Ni", "Ni", "Ni", "Ni", "Ni", "Ni", "Ni", "Ni", "Ni", "Ni", "Ni", "Ni", "Ni", "Ni", "Ni", "Ni", "Ni", "Ni", "Ni", "Ni", "Ni", "Ni"], "cell": [[7.378801, 0.0, 0.0], [0.0, 7.378801, 0.0], [0.0, 0.0, 19.057389]], "positions": [[3.054828, 5.013545, 14.40364], [4.305474, 1.172861, 15.522312], [3.16519, 3.215787, 15.967942], [4.305474, 5.361053, 16.467298], [3.11485, 7.344342, 17.243973], [4.305474, 2.029504, 17.764798], [3.06119, 4.098678, 18.222163], [4.305474, 6.091604, 18.901107], [0.616074, 0.800091, 0.395982], [1.844187, 2.883682, 0.921123], [0.616074, 4.90305, 1.553407], [1.843167, 6.939514, 2.138076], [0.616074, 1.648283, 2.627775], [1.846642, 3.692221, 3.26365], [0.616074, 5.68919, 3.897822], [1.845048, 0.449636, 4.373794], [1.936671, 7.045885, 13.597222], [3.066479, 1.801678, 13.474642], [1.829644, 3.780268, 12.71646], [3.099809, 5.755394, 12.056967], [1.869022, 0.495126, 11.454913], [3.073656, 2.532916, 11.021281], [1.84843, 4.549759, 10.36237], [3.088714, 6.621557, 9.810002], [1.849717, 1.302072, 9.214842], [3.076287, 3.314525, 8.647573], [1.849701, 5.378112, 8.112686], [3.080528, 0.071174, 7.514902], [1.846672, 2.073764, 6.892467], [3.076631, 4.167369, 6.353461], [1.849752, 6.159947, 5.90707], [3.079565, 2.418261, 4.876859], [5.55612, 5.013545, 14.40364], [6.669938, 0.835726, 15.47586], [5.445758, 3.215787, 15.967942], [6.73278, 5.442412, 16.49923], [5.496098, 7.344342, 17.243973], [6.745484, 2.007962, 17.731084], [5.549758, 4.098678, 18.222163], [6.766981, 6.112603, 18.89466], [3.080757, 0.786046, 0.426284], [4.305474, 2.888736, 0.938352], [3.071903, 4.898119, 1.546716], [4.305474, 6.934916, 2.140902], [3.075348, 1.649831, 2.639611], [4.305474, 3.697296, 3.267063], [3.075857, 5.691601, 3.897082], [4.305474, 0.444768, 4.378104], [4.305474, 6.996069, 13.846681], [5.54447, 1.801678, 13.474642], [4.305474, 3.750266, 12.756511], [5.511139, 5.755394, 12.056967], [4.305474, 0.501738, 11.619002], [5.537292, 2.532916, 11.021281], [4.305474, 4.527363, 10.375366], [5.522234, 6.621557, 9.810002], [4.305474, 1.297042, 9.280742], [5.534661, 3.314525, 8.647573], [4.305474, 5.36906, 8.121743], [5.53042, 0.071174, 7.514902], [4.305474, 2.069388, 6.913902], [5.534317, 4.167369, 6.353461], [4.305474, 6.155676, 5.913255], [5.531384, 2.418261, 4.876859], [0.616074, 5.413261, 14.403803], [1.94101, 0.835726, 15.47586], [0.616074, 3.12984, 15.396716], [1.878169, 5.442412, 16.49923], [0.616074, 7.359302, 17.210415], [1.865464, 2.007962, 17.731084], [0.616074, 4.104128, 18.226192], [1.843967, 6.112603, 18.89466], [5.530192, 0.786046, 0.426284], [6.766762, 2.883682, 0.921123], [5.539046, 4.898119, 1.546716], [6.767781, 6.939514, 2.138076], [5.5356, 1.649831, 2.639611], [6.764306, 3.692221, 3.26365], [5.535091, 5.691601, 3.897082], [6.7659, 0.449636, 4.373794], [6.674277, 7.045885, 13.597222], [0.616074, 1.610357, 13.168248], [6.781304, 3.780268, 12.71646], [0.616074, 5.797391, 12.021614], [6.741927, 0.495126, 11.454913], [0.616074, 2.541587, 10.947235], [6.762518, 4.549759, 10.36237], [0.616074, 6.628608, 9.774512], [6.761231, 1.302072, 9.214842], [0.616074, 3.325595, 8.628951], [6.761248, 5.378112, 8.112686], [0.616074, 0.074527, 7.491241], [6.764276, 2.073764, 6.892467], [0.616074, 4.173323, 6.340649], [6.761196, 6.159947, 5.90707], [0.616074, 2.418611, 4.868858]]}, "relaxed_by_dft_angstrom": {"symbols": ["Ni", "Ni", "Ni", "Ni", "Ni", "Ni", "Ni", "Ni", "Ni", "Ni", "Ni", "Ni", "Ni", "Ni", "Ni", "Ni", "Ni", "Ni", "Ni", "Ni", "Ni", "Ni", "Ni", "Ni", "Ni", "Ni", "Ni", "Ni", "Ni", "Ni", "Ni", "Ni", "Ni", "Ni", "Ni", "Ni", "Ni", "Ni", "Ni", "Ni", "Ni", "Ni", "Ni", "Ni", "Ni", "Ni", "Ni", "Ni", "Ni", "Ni", "Ni", "Ni", "Ni", "Ni", "Ni", "Ni", "Ni", "Ni", "Ni", "Ni", "Ni", "Ni", "Ni", "Ni", "Ni", "Ni", "Sr", "Ni", "Ni", "Ni", "Ni", "Ni", "Ni", "Ni", "Ni", "Ni", "Ni", "Ni", "Ni", "Ni", "Ni", "Ni", "Ni", "Ni", "Ni", "Ni", "Ni", "Ni", "Ni", "Ni", "Ni", "Ni", "Ni", "Ni", "Ni", "Ni"], "cell": [[7.378801, 0.0, 0.0], [0.0, 7.378801, 0.0], [0.0, 0.0, 19.057389]], "positions": [[3.057194, 5.012433, 14.403935], [4.305474, 1.190654, 15.508906], [3.165093, 3.223346, 15.982871], [4.305474, 5.356647, 16.474328], [3.117079, 7.349746, 17.231594], [4.305474, 2.030996, 17.767127], [3.058491, 4.103532, 18.229815], [4.305474, 6.098195, 18.895432], [0.616074, 0.793125, 0.390761], [1.842311, 2.8799, 0.925898], [0.616074, 4.909352, 1.550753], [1.843494, 6.939484, 2.139112], [0.616074, 1.641572, 2.628228], [1.845755, 3.690659, 3.258465], [0.616074, 5.687688, 3.896828], [1.845198, 0.451963, 4.380535], [1.919386, 7.030264, 13.624929], [3.070472, 1.78254, 13.447573], [1.838549, 3.773793, 12.709785], [3.097636, 5.76239, 12.060253], [1.871172, 0.495654, 11.471227], [3.075521, 2.530415, 11.014834], [1.846483, 4.54842, 10.363193], [3.086963, 6.62495, 9.810789], [1.850748, 1.301078, 9.216342], [3.076802, 3.315211, 8.645799], [1.848174, 5.382765, 8.11715], [3.079969, 0.071698, 7.512477], [1.846396, 2.0748, 6.891279], [3.076522, 4.170614, 6.359249], [1.849333, 6.158448, 5.906382], [3.078026, 2.425861, 4.874806], [5.553754, 5.012433, 14.403935], [6.656864, 0.847681, 15.471025], [5.445855, 3.223346, 15.982871], [6.732741, 5.448238, 16.491813], [5.49387, 7.349746, 17.231594], [6.745017, 2.013467, 17.742921], [5.552457, 4.103532, 18.229815], [6.76402, 6.118442, 18.887384], [3.082724, 0.783281, 0.424295], [4.305474, 2.88708, 0.939738], [3.070976, 4.90035, 1.545287], [4.305474, 6.933719, 2.142898], [3.075353, 1.64473, 2.641383], [4.305474, 3.696433, 3.260675], [3.075781, 5.68891, 3.898007], [4.305474, 0.449032, 4.387797], [4.305474, 6.99734, 13.845427], [5.540476, 1.78254, 13.447573], [4.305474, 3.751597, 12.75525], [5.513312, 5.76239, 12.060253], [4.305474, 0.497456, 11.602079], [5.535428, 2.530415, 11.014834], [4.305474, 4.531921, 10.377901], [5.523985, 6.62495, 9.810789], [4.305474, 1.29721, 9.268213], [5.534146, 3.315211, 8.645799], [4.305474, 5.372195, 8.123499], [5.530979, 0.071698, 7.512477], [4.305474, 2.070065, 6.907714], [5.534426, 4.170614, 6.359249], [4.305474, 6.154743, 5.912146], [5.532922, 2.425861, 4.874806], [0.616074, 5.365626, 14.382398], [1.954084, 0.847681, 15.471025], [0.616074, 3.115101, 15.3881], [1.878207, 5.448238, 16.491813], [0.616074, 7.362577, 17.195347], [1.865931, 2.013467, 17.742921], [0.616074, 4.114943, 18.23485], [1.846929, 6.118442, 18.887384], [5.528224, 0.783281, 0.424295], [6.768638, 2.8799, 0.925898], [5.539972, 4.90035, 1.545287], [6.767454, 6.939484, 2.139112], [5.535595, 1.64473, 2.641383], [6.765194, 3.690659, 3.258465], [5.535168, 5.68891, 3.898007], [6.765751, 0.451963, 4.380535], [6.691562, 7.030264, 13.624929], [0.616074, 1.608193, 13.179085], [6.7724, 3.773793, 12.709785], [0.616074, 5.794367, 12.020672], [6.739776, 0.495654, 11.471227], [0.616074, 2.533202, 10.954599], [6.764465, 4.54842, 10.363193], [0.616074, 6.633948, 9.784793], [6.760201, 1.301078, 9.216342], [0.616074, 3.323361, 8.631948], [6.762774, 5.382765, 8.11715], [0.616074, 0.074958, 7.494207], [6.764552, 2.0748, 6.891279], [0.616074, 4.175186, 6.347518], [6.761615, 6.158448, 5.906382], [0.616074, 2.424904, 4.867737]]}}, {"cell": "clean Σ5(100) twist boundary", "dft_version": "0.2.0", "k_mesh": [4, 4, 2], "energy_eV": -584519.1276178955, "stress_GPa": [[1.8382, 0.0, -0.0], [0.0, 1.8382, -0.0], [-0.0, -0.0, 0.2944]], "total_site_moment_bohr_magnetons": 81.76, "start_made_by": "relaxation in the learned potential PET-OMat", "start_angstrom": {"symbols": ["Ni", "Ni", "Ni", "Ni", "Ni", "Ni", "Ni", "Ni", "Ni", "Ni", "Ni", "Ni", "Ni", "Ni", "Ni", "Ni", "Ni", "Ni", "Ni", "Ni", "Ni", "Ni", "Ni", "Ni", "Ni", "Ni", "Ni", "Ni", "Ni", "Ni", "Ni", "Ni", "Ni", "Ni", "Ni", "Ni", "Ni", "Ni", "Ni", "Ni", "Ni", "Ni", "Ni", "Ni", "Ni", "Ni", "Ni", "Ni", "Ni", "Ni", "Ni", "Ni", "Ni", "Ni", "Ni", "Ni", "Ni", "Ni", "Ni", "Ni", "Ni", "Ni", "Ni", "Ni", "Ni", "Ni", "Ni", "Ni", "Ni", "Ni", "Ni", "Ni", "Ni", "Ni", "Ni", "Ni", "Ni", "Ni", "Ni", "Ni", "Ni", "Ni", "Ni", "Ni", "Ni", "Ni", "Ni", "Ni", "Ni", "Ni", "Ni", "Ni", "Ni", "Ni", "Ni", "Ni", "Ni", "Ni", "Ni", "Ni"], "cell": [[7.378801, -2.4596, 0.0], [2.4596, 7.378801, 0.0], [0.0, 0.0, 17.910358]], "positions": [[7.440753, 2.481685, 14.490384], [2.401467, 2.464454, 14.490384], [2.470125, 4.872627, 14.490384], [4.92111, 2.47307, 14.270208], [7.372094, 0.073512, 14.490384], [8.627154, 3.716359, 16.165516], [3.704799, 3.686226, 16.165516], [6.13742, 1.259913, 16.165516], [1.215066, 1.22978, 16.165516], [8.61051, 1.243269, 16.227133], [7.38071, -2.446131, 0.010575], [7.368825, 0.003515, 0.010575], [7.370756, 2.484954, 0.010575], [2.471463, 2.461185, 0.010575], [2.473394, 4.942624, 0.010575], [1.215066, 1.22978, 1.765991], [8.61051, 1.243269, 1.704374], [8.627154, 3.716359, 1.765991], [3.704799, 3.686226, 1.765991], [6.13742, 1.259913, 1.765991], [2.401467, 2.464454, 3.441123], [2.470125, 4.872627, 3.441123], [7.38071, -2.446131, 3.661299], [7.372094, 0.073512, 3.441123], [7.440753, 2.481685, 3.441123], [2.750388, 5.713415, 12.396301], [7.091832, -0.767276, 12.396301], [6.599965, 2.761948, 12.396301], [8.61051, 1.243269, 12.616478], [3.242254, 2.184191, 12.396301], [6.909568, 1.00253, 10.72117], [1.472448, 2.001927, 10.72117], [8.369771, 2.944212, 10.72117], [2.932652, 3.943609, 10.72117], [7.38071, -2.446131, 10.659552], [8.61051, 1.243269, 8.965753], [3.184296, 2.223574, 8.965753], [2.711005, 5.655456, 8.965753], [7.131214, -0.709317, 8.965753], [6.657924, 2.722565, 8.965753], [2.932652, 3.943609, 7.210337], [4.92111, 2.47307, 7.271954], [6.909568, 1.00253, 7.210337], [1.472448, 2.001927, 7.210337], [8.369771, 2.944212, 7.210337], [7.091832, -0.767276, 5.535205], [6.599965, 2.761948, 5.535205], [8.61051, 1.243269, 5.315029], [3.242254, 2.184191, 5.535205], [2.750388, 5.713415, 5.535205], [2.521552, 0.022085, 14.490384], [7.320667, 4.924054, 14.490384], [4.929725, -0.046574, 14.490384], [7.38071, -2.446131, 14.270208], [4.912494, 4.992713, 14.490384], [3.707953, 1.256759, 16.165516], [6.164399, -1.232974, 16.165516], [3.67782, 6.179113, 16.165516], [6.134266, 3.68938, 16.165516], [3.69131, -1.216331, 16.227133], [4.92111, 2.47307, 0.010575], [4.909225, 4.922716, 0.010575], [2.451556, 0.025354, 0.010575], [7.390664, 4.920785, 0.010575], [4.932995, 0.023423, 0.010575], [6.134266, 3.68938, 1.765991], [3.69131, -1.216331, 1.704374], [3.707953, 1.256759, 1.765991], [6.164399, -1.232974, 1.765991], [3.67782, 6.179113, 1.765991], [7.320667, 4.924054, 3.441123], [4.929725, -0.046574, 3.441123], [4.92111, 2.47307, 3.661299], [4.912494, 4.992713, 3.441123], [2.521552, 0.022085, 3.441123], [5.209988, 0.794214, 12.396301], [4.632232, 4.151925, 12.396301], [1.680764, 0.302347, 12.396301], [3.69131, -1.216331, 12.616478], [8.161455, 4.643792, 12.396301], [4.449968, 5.921731, 10.72117], [6.391649, 4.461528, 10.72117], [3.450571, 0.484611, 10.72117], [5.392252, -0.975592, 10.72117], [4.92111, 2.47307, 10.659552], [3.69131, -1.216331, 8.965753], [8.103496, 4.683174, 8.965753], [5.170605, 0.736255, 8.965753], [4.671614, 4.209884, 8.965753], [1.738723, 0.262965, 8.965753], [5.392252, -0.975592, 7.210337], [7.38071, -2.446131, 7.271954], [4.449968, 5.921731, 7.210337], [6.391649, 4.461528, 7.210337], [3.450571, 0.484611, 7.210337], [4.632232, 4.151925, 5.535205], [1.680764, 0.302347, 5.535205], [3.69131, -1.216331, 5.315029], [8.161455, 4.643792, 5.535205], [5.209988, 0.794214, 5.535205]]}, "relaxed_by_dft_angstrom": {"symbols": ["Ni", "Ni", "Ni", "Ni", "Ni", "Ni", "Ni", "Ni", "Ni", "Ni", "Ni", "Ni", "Ni", "Ni", "Ni", "Ni", "Ni", "Ni", "Ni", "Ni", "Ni", "Ni", "Ni", "Ni", "Ni", "Ni", "Ni", "Ni", "Ni", "Ni", "Ni", "Ni", "Ni", "Ni", "Ni", "Ni", "Ni", "Ni", "Ni", "Ni", "Ni", "Ni", "Ni", "Ni", "Ni", "Ni", "Ni", "Ni", "Ni", "Ni", "Ni", "Ni", "Ni", "Ni", "Ni", "Ni", "Ni", "Ni", "Ni", "Ni", "Ni", "Ni", "Ni", "Ni", "Ni", "Ni", "Ni", "Ni", "Ni", "Ni", "Ni", "Ni", "Ni", "Ni", "Ni", "Ni", "Ni", "Ni", "Ni", "Ni", "Ni", "Ni", "Ni", "Ni", "Ni", "Ni", "Ni", "Ni", "Ni", "Ni", "Ni", "Ni", "Ni", "Ni", "Ni", "Ni", "Ni", "Ni", "Ni", "Ni"], "cell": [[7.378801, -2.4596, 0.0], [2.4596, 7.378801, 0.0], [0.0, 0.0, 17.910358]], "positions": [[7.438631, 2.476388, 14.48722], [2.403589, 2.469751, 14.48722], [2.464828, 4.874749, 14.48722], [4.92111, 2.47307, 14.270593], [7.377391, 0.07139, 14.48722], [8.626785, 3.713868, 16.164908], [3.702307, 3.686595, 16.164908], [6.139912, 1.259544, 16.164908], [1.215434, 1.232271, 16.164908], [8.61051, 1.24327, 16.226609], [7.38071, -2.446131, 0.010574], [7.368129, 0.004478, 0.010574], [7.371718, 2.485651, 0.010574], [2.470501, 2.460488, 0.010574], [2.474091, 4.941661, 0.010574], [1.215434, 1.232271, 1.766598], [8.61051, 1.24327, 1.704898], [8.626785, 3.713868, 1.766598], [3.702307, 3.686595, 1.766598], [6.139912, 1.259544, 1.766598], [2.403589, 2.469751, 3.444287], [2.464828, 4.874749, 3.444287], [7.38071, -2.446131, 3.660914], [7.377391, 0.07139, 3.444287], [7.438631, 2.476388, 3.444287], [2.744877, 5.714895, 12.399466], [7.097343, -0.768756, 12.399466], [6.598485, 2.756437, 12.399466], [8.61051, 1.24327, 12.616093], [3.243735, 2.189702, 12.399466], [6.907353, 1.003731, 10.721777], [1.471248, 1.999712, 10.721777], [8.370971, 2.946427, 10.721777], [2.934866, 3.942408, 10.721777], [7.38071, -2.446131, 10.660077], [8.61051, 1.24327, 8.965753], [3.184647, 2.222439, 8.965753], [2.71214, 5.655807, 8.965753], [7.13008, -0.709668, 8.965753], [6.657572, 2.7237, 8.965753], [2.934866, 3.942408, 7.209729], [4.92111, 2.47307, 7.27143], [6.907353, 1.003731, 7.209729], [1.471248, 1.999712, 7.209729], [8.370971, 2.946427, 7.209729], [7.097343, -0.768756, 5.532041], [6.598485, 2.756437, 5.532041], [8.61051, 1.24327, 5.315414], [3.243735, 2.189702, 5.532041], [2.744877, 5.714895, 5.532041], [2.51943, 0.016788, 14.48722], [7.322789, 4.929351, 14.48722], [4.924429, -0.044452, 14.48722], [7.38071, -2.446131, 14.270593], [4.917791, 4.990591, 14.48722], [3.707585, 1.254267, 16.164908], [6.161908, -1.232606, 16.164908], [3.680312, 6.178745, 16.164908], [6.134635, 3.691872, 16.164908], [3.69131, -1.216331, 16.226609], [4.92111, 2.47307, 0.010574], [4.908528, 4.923678, 0.010574], [2.452518, 0.026051, 0.010574], [7.389702, 4.920088, 0.010574], [4.933691, 0.022461, 0.010574], [6.134635, 3.691872, 1.766598], [3.69131, -1.216331, 1.704898], [3.707585, 1.254267, 1.766598], [6.161908, -1.232606, 1.766598], [3.680312, 6.178745, 1.766598], [7.322789, 4.929351, 3.444287], [4.924429, -0.044452, 3.444287], [4.92111, 2.47307, 3.660914], [4.917791, 4.990591, 3.444287], [2.51943, 0.016788, 3.444287], [5.204477, 0.795695, 12.399466], [4.637742, 4.150444, 12.399466], [1.679284, 0.296837, 12.399466], [3.69131, -1.216331, 12.616093], [8.162935, 4.649302, 12.399466], [4.447753, 5.922931, 10.721777], [6.390448, 4.459313, 10.721777], [3.451771, 0.486826, 10.721777], [5.394467, -0.976792, 10.721777], [4.92111, 2.47307, 10.660077], [3.69131, -1.216331, 8.965753], [8.103848, 4.68204, 8.965753], [5.17174, 0.736607, 8.965753], [4.670479, 4.209532, 8.965753], [1.738372, 0.264099, 8.965753], [5.394467, -0.976792, 7.209729], [7.38071, -2.446131, 7.27143], [4.447753, 5.922931, 7.209729], [6.390448, 4.459313, 7.209729], [3.451771, 0.486826, 7.209729], [4.637742, 4.150444, 5.532041], [1.679284, 0.296837, 5.532041], [3.69131, -1.216331, 5.315414], [8.162935, 4.649302, 5.532041], [5.204477, 0.795695, 5.532041]]}}, {"cell": "Σ5(100) twist boundary with one Sr", "site": "in place of one Ni, 0.3 Å from site 1, with like sites only 2.27 Å apart, 11 neighbours at 2.42–2.90 Å and the next at 3.14", "energy_from_the_grain_eV": -1.93, "dft_version": "0.2.0", "k_mesh": [4, 4, 2], "energy_eV": -582226.9522612183, "stress_GPa": [[-0.7717, 0.0335, -0.132], [0.0335, -1.529, -0.3208], [-0.132, -0.3208, -3.1643]], "total_site_moment_bohr_magnetons": 78.92, "start_made_by": "relaxation in the learned potential PET-OMat", "start_angstrom": {"symbols": ["Ni", "Ni", "Ni", "Ni", "Ni", "Ni", "Ni", "Ni", "Ni", "Ni", "Ni", "Ni", "Ni", "Ni", "Ni", "Ni", "Ni", "Ni", "Ni", "Ni", "Ni", "Ni", "Ni", "Ni", "Ni", "Ni", "Sr", "Ni", "Ni", "Ni", "Ni", "Ni", "Ni", "Ni", "Ni", "Ni", "Ni", "Ni", "Ni", "Ni", "Ni", "Ni", "Ni", "Ni", "Ni", "Ni", "Ni", "Ni", "Ni", "Ni", "Ni", "Ni", "Ni", "Ni", "Ni", "Ni", "Ni", "Ni", "Ni", "Ni", "Ni", "Ni", "Ni", "Ni", "Ni", "Ni", "Ni", "Ni", "Ni", "Ni", "Ni", "Ni", "Ni", "Ni", "Ni", "Ni", "Ni", "Ni", "Ni", "Ni", "Ni", "Ni", "Ni", "Ni", "Ni", "Ni", "Ni", "Ni", "Ni", "Ni", "Ni", "Ni", "Ni", "Ni", "Ni", "Ni", "Ni", "Ni", "Ni", "Ni"], "cell": [[7.378801, -2.4596, 0.0], [2.4596, 7.378801, 0.0], [0.0, 0.0, 17.910358]], "positions": [[7.494182, 2.674822, 14.462954], [2.503333, 2.547655, 14.542891], [2.554595, 4.885424, 14.521601], [4.962707, 2.539372, 14.332026], [7.548071, 0.324085, 14.7686], [8.713695, 3.799716, 16.233382], [3.812825, 3.767733, 16.223199], [6.204809, 1.430284, 16.253773], [1.335691, 1.281161, 16.197012], [8.758907, 1.396357, 16.344115], [7.488293, -2.35493, 0.04074], [7.467214, 0.101246, 0.023411], [7.456805, 2.599517, 0.060552], [2.560264, 2.544864, 0.061259], [2.586956, 5.044443, 0.078207], [1.306004, 1.317925, 1.793322], [8.685685, 1.343057, 1.723706], [8.717755, 3.807374, 1.784505], [3.799591, 3.776148, 1.786655], [6.237446, 1.348948, 1.791314], [2.490153, 2.587918, 3.418812], [2.560738, 4.95203, 3.435227], [7.43312, -2.402386, 3.647143], [7.465845, 0.137764, 3.448952], [7.538754, 2.588738, 3.499175], [2.779433, 5.731116, 12.393888], [6.97946, -0.790957, 12.686971], [6.415478, 2.479515, 12.389239], [8.655114, 1.468871, 12.653044], [2.969709, 2.228765, 12.353301], [6.746348, 0.952023, 10.597958], [1.402194, 1.921234, 10.599334], [8.277524, 2.83388, 10.644049], [2.846956, 3.903468, 10.672127], [7.29635, -2.58491, 10.60272], [8.507558, 1.153021, 8.913145], [3.100095, 2.160354, 8.884911], [2.628237, 5.556713, 8.900909], [7.023556, -0.807515, 8.951247], [6.543312, 2.661441, 8.903406], [2.845345, 3.859579, 7.168271], [4.821901, 2.407251, 7.222302], [6.821018, 0.913862, 7.18118], [1.367326, 1.91582, 7.165824], [8.275908, 2.864062, 7.191865], [6.98791, -0.828503, 5.467363], [6.516918, 2.651058, 5.526229], [8.571339, 1.196477, 5.314594], [3.148509, 2.079434, 5.50091], [2.639896, 5.655971, 5.549207], [2.651503, 0.110732, 14.444267], [7.447959, 5.096239, 14.554001], [5.025332, 0.121759, 14.606791], [7.555298, -2.613602, 14.450674], [5.004283, 5.05038, 14.485604], [3.772219, 1.35316, 16.233262], [6.278427, -1.138049, 16.202263], [3.81469, 6.216045, 16.234621], [6.225406, 3.819277, 16.204104], [3.77778, -1.10888, 16.256621], [5.011543, 2.58144, 0.065108], [5.01692, 5.020499, 0.061465], [2.546871, 0.109295, 0.056102], [7.481352, 5.024387, 0.041267], [5.026313, 0.119166, 0.037695], [6.229074, 3.778546, 1.804307], [3.777912, -1.114908, 1.733551], [3.79754, 1.336841, 1.783711], [6.260957, -1.141164, 1.762666], [3.78321, 6.279396, 1.810356], [7.416207, 5.047136, 3.419769], [5.032011, 0.027923, 3.4351], [4.972894, 2.506319, 3.648196], [5.007905, 5.061636, 3.455756], [2.626716, 0.137583, 3.509701], [4.745273, 0.798666, 12.414652], [4.555143, 4.061231, 12.424905], [1.837748, 0.094905, 12.31592], [3.747799, -1.403322, 12.598643], [7.994586, 4.225734, 12.498685], [4.406073, 5.804388, 10.653462], [6.312188, 4.307442, 10.717822], [3.352329, 0.421704, 10.577213], [5.238161, -1.089832, 10.632901], [4.773609, 2.400207, 10.619047], [3.587188, -1.329957, 8.897274], [8.008079, 4.588343, 8.931726], [5.07276, 0.656111, 8.897245], [4.584587, 4.119942, 8.917916], [1.627502, 0.173648, 8.906383], [5.311549, -1.064948, 7.177357], [7.271898, -2.512811, 7.236202], [4.361269, 5.833744, 7.171978], [6.29951, 4.375974, 7.154897], [3.354897, 0.400032, 7.190317], [4.527676, 4.086326, 5.463309], [1.58761, 0.196248, 5.529623], [3.654469, -1.261029, 5.318315], [8.074283, 4.543686, 5.498199], [5.101356, 0.732694, 5.550386]]}, "relaxed_by_dft_angstrom": {"symbols": ["Ni", "Ni", "Ni", "Ni", "Ni", "Ni", "Ni", "Ni", "Ni", "Ni", "Ni", "Ni", "Ni", "Ni", "Ni", "Ni", "Ni", "Ni", "Ni", "Ni", "Ni", "Ni", "Ni", "Ni", "Ni", "Ni", "Sr", "Ni", "Ni", "Ni", "Ni", "Ni", "Ni", "Ni", "Ni", "Ni", "Ni", "Ni", "Ni", "Ni", "Ni", "Ni", "Ni", "Ni", "Ni", "Ni", "Ni", "Ni", "Ni", "Ni", "Ni", "Ni", "Ni", "Ni", "Ni", "Ni", "Ni", "Ni", "Ni", "Ni", "Ni", "Ni", "Ni", "Ni", "Ni", "Ni", "Ni", "Ni", "Ni", "Ni", "Ni", "Ni", "Ni", "Ni", "Ni", "Ni", "Ni", "Ni", "Ni", "Ni", "Ni", "Ni", "Ni", "Ni", "Ni", "Ni", "Ni", "Ni", "Ni", "Ni", "Ni", "Ni", "Ni", "Ni", "Ni", "Ni", "Ni", "Ni", "Ni", "Ni"], "cell": [[7.378801, -2.4596, 0.0], [2.4596, 7.378801, 0.0], [0.0, 0.0, 17.910358]], "positions": [[7.49773, 2.659342, 14.45647], [2.486731, 2.569289, 14.542131], [2.568715, 4.910709, 14.524281], [4.961462, 2.537491, 14.317451], [7.521018, 0.294199, 14.786742], [8.715163, 3.800271, 16.232943], [3.812044, 3.770137, 16.220417], [6.195457, 1.427923, 16.245866], [1.340738, 1.285124, 16.207422], [8.751728, 1.397998, 16.329199], [7.492199, -2.351111, 0.044436], [7.469204, 0.105961, 0.028421], [7.456236, 2.594982, 0.0571], [2.562875, 2.551088, 0.05665], [2.586154, 5.047513, 0.069118], [1.31404, 1.323438, 1.790353], [8.691985, 1.353376, 1.723971], [8.723436, 3.809493, 1.785322], [3.803886, 3.781328, 1.782058], [6.240769, 1.352228, 1.794604], [2.49606, 2.599997, 3.417931], [2.574862, 4.958228, 3.434325], [7.439949, -2.395898, 3.642055], [7.475215, 0.139712, 3.448412], [7.548179, 2.598342, 3.505879], [2.770439, 5.732286, 12.385429], [7.000615, -0.782917, 12.682488], [6.424774, 2.499894, 12.379374], [8.67557, 1.456599, 12.662537], [2.991276, 2.202074, 12.361148], [6.750914, 0.953116, 10.589568], [1.415661, 1.918843, 10.598484], [8.27612, 2.832106, 10.651463], [2.848863, 3.898524, 10.678651], [7.290157, -2.587537, 10.595597], [8.504454, 1.14861, 8.913342], [3.10099, 2.156885, 8.886547], [2.622753, 5.54937, 8.9041], [7.028083, -0.806133, 8.947439], [6.541551, 2.660626, 8.90522], [2.839678, 3.853303, 7.166623], [4.814453, 2.402275, 7.221284], [6.818603, 0.910832, 7.179955], [1.365961, 1.907797, 7.164211], [8.27116, 2.859322, 7.197433], [6.979065, -0.833718, 5.45973], [6.508958, 2.643069, 5.525676], [8.56349, 1.190491, 5.31745], [3.139375, 2.06487, 5.497757], [2.626571, 5.651418, 5.552436], [2.639747, 0.125905, 14.451262], [7.454364, 5.079782, 14.560833], [5.018499, 0.110683, 14.603433], [7.533576, -2.595309, 14.46275], [5.013424, 5.056895, 14.482939], [3.774005, 1.359801, 16.225435], [6.265886, -1.142784, 16.223334], [3.816018, 6.221949, 16.229014], [6.225051, 3.814757, 16.201616], [3.777088, -1.104726, 16.255094], [5.015166, 2.586029, 0.0622], [5.018957, 5.024047, 0.058967], [2.550112, 0.110934, 0.057088], [7.480059, 5.019444, 0.042256], [5.026053, 0.124791, 0.040106], [6.235479, 3.780645, 1.804162], [3.78196, -1.107283, 1.734251], [3.802451, 1.344844, 1.784456], [6.264177, -1.140346, 1.75914], [3.787715, 6.281196, 1.810559], [7.422693, 5.056512, 3.419664], [5.0442, 0.033414, 3.432496], [4.978234, 2.512987, 3.64448], [5.017225, 5.06616, 3.455963], [2.635961, 0.150159, 3.517436], [4.784956, 0.795177, 12.401911], [4.543447, 4.065889, 12.432914], [1.839707, 0.075936, 12.318041], [3.755378, -1.4035, 12.610214], [7.989919, 4.244774, 12.491671], [4.396478, 5.806737, 10.652588], [6.306728, 4.315069, 10.715087], [3.353102, 0.412996, 10.586239], [5.240165, -1.09103, 10.631351], [4.773667, 2.395778, 10.619927], [3.579711, -1.331294, 8.900208], [8.004639, 4.591257, 8.93223], [5.071652, 0.649888, 8.898584], [4.582131, 4.116021, 8.917982], [1.625281, 0.172018, 8.907703], [5.306287, -1.066298, 7.175156], [7.26187, -2.516534, 7.237814], [4.351032, 5.828315, 7.174487], [6.292769, 4.372771, 7.155368], [3.351211, 0.392611, 7.193872], [4.51499, 4.082318, 5.454482], [1.578212, 0.184053, 5.52914], [3.645993, -1.266043, 5.322635], [8.061683, 4.534216, 5.499631], [5.094223, 0.726797, 5.552191]]}}, {"cell": "Σ5(100) twist boundary with one Sr", "site": "in place of one Ni, 0.0 Å from site 2, 12 neighbours at 2.68–2.74 Å and the next at 3.35", "energy_from_the_grain_eV": -1.84, "dft_version": "0.2.0", "k_mesh": [4, 4, 2], "energy_eV": -582226.8764734132, "stress_GPa": [[-1.1298, -0.0, -0.0], [-0.0, -1.1298, 0.0], [-0.0, 0.0, -2.9769]], "total_site_moment_bohr_magnetons": 78.9, "start_made_by": "relaxation in the learned potential PET-OMat", "start_angstrom": {"symbols": ["Ni", "Ni", "Ni", "Sr", "Ni", "Ni", "Ni", "Ni", "Ni", "Ni", "Ni", "Ni", "Ni", "Ni", "Ni", "Ni", "Ni", "Ni", "Ni", "Ni", "Ni", "Ni", "Ni", "Ni", "Ni", "Ni", "Ni", "Ni", "Ni", "Ni", "Ni", "Ni", "Ni", "Ni", "Ni", "Ni", "Ni", "Ni", "Ni", "Ni", "Ni", "Ni", "Ni", "Ni", "Ni", "Ni", "Ni", "Ni", "Ni", "Ni", "Ni", "Ni", "Ni", "Ni", "Ni", "Ni", "Ni", "Ni", "Ni", "Ni", "Ni", "Ni", "Ni", "Ni", "Ni", "Ni", "Ni", "Ni", "Ni", "Ni", "Ni", "Ni", "Ni", "Ni", "Ni", "Ni", "Ni", "Ni", "Ni", "Ni", "Ni", "Ni", "Ni", "Ni", "Ni", "Ni", "Ni", "Ni", "Ni", "Ni", "Ni", "Ni", "Ni", "Ni", "Ni", "Ni", "Ni", "Ni", "Ni", "Ni"], "cell": [[7.378801, -2.4596, 0.0], [2.4596, 7.378801, 0.0], [0.0, 0.0, 17.910358]], "positions": [[7.668367, 2.454957, 14.447851], [2.175286, 2.49812, 14.447851], [2.604314, 4.851971, 14.489193], [4.921827, 2.476538, 14.241453], [7.239338, 0.101105, 14.489193], [8.659202, 3.701046, 16.206671], [3.666569, 3.750054, 16.304831], [6.177084, 1.203023, 16.304831], [1.18445, 1.25203, 16.206671], [8.611227, 1.246738, 16.279611], [7.381427, -2.442662, 0.06079], [7.382425, -0.017594, 0.082016], [7.386185, 2.486633, 0.072018], [2.457468, 2.466443, 0.072018], [2.461229, 4.970671, 0.082016], [1.214463, 1.232382, 1.816861], [8.611227, 1.246738, 1.749353], [8.629189, 3.720694, 1.816861], [3.70402, 3.688333, 1.801502], [6.139634, 1.264743, 1.801502], [2.404707, 2.470708, 3.468277], [2.466715, 4.871447, 3.469834], [7.381427, -2.442662, 3.692772], [7.376937, 0.081629, 3.469834], [7.438947, 2.482368, 3.468277], [2.706603, 5.721714, 12.380444], [7.13705, -0.768637, 12.380444], [6.723029, 2.75898, 12.285073], [8.611227, 1.246738, 12.551852], [3.120626, 2.194096, 12.285073], [6.922629, 0.998712, 10.674636], [1.437389, 1.979427, 10.648861], [8.406264, 2.973649, 10.648861], [2.921023, 3.954365, 10.674636], [7.381427, -2.442662, 10.623412], [8.611227, 1.246738, 8.931899], [3.192599, 2.225024, 8.95484], [2.714224, 5.661325, 8.921493], [7.129429, -0.708249, 8.921493], [6.651054, 2.728052, 8.95484], [2.939144, 3.94245, 7.200719], [4.921827, 2.476538, 7.26657], [6.904508, 1.010626, 7.200719], [1.475661, 2.008129, 7.197465], [8.367992, 2.944947, 7.197465], [7.096074, -0.763562, 5.538781], [6.595121, 2.760659, 5.537414], [8.611227, 1.246738, 5.324121], [3.248533, 2.192418, 5.537414], [2.74758, 5.716638, 5.538781], [2.546393, 0.159025, 14.489193], [7.29726, 4.794051, 14.489193], [4.900246, -0.270002, 14.447851], [7.381427, -2.442662, 14.283791], [4.943408, 5.223079, 14.447851], [3.648312, 1.221281, 16.304831], [6.146333, -1.260838, 16.206671], [3.69732, 6.213914, 16.206671], [6.195342, 3.731796, 16.304831], [3.692027, -1.212862, 16.279611], [4.921827, 2.476538, 0.044829], [4.911731, 4.940897, 0.072018], [2.427693, 0.015941, 0.082016], [7.41596, 4.937135, 0.082016], [4.931921, 0.01218, 0.072018], [6.133622, 3.694345, 1.801502], [3.692027, -1.212862, 1.749353], [3.710033, 1.258731, 1.801502], [6.165982, -1.230825, 1.816861], [3.677672, 6.183901, 1.816861], [7.316736, 4.93165, 3.469834], [4.927658, -0.040582, 3.468277], [4.921827, 2.476538, 3.679617], [4.915997, 4.993658, 3.468277], [2.526917, 0.021427, 3.469834], [5.204269, 0.675337, 12.285073], [4.639384, 4.277739, 12.285073], [1.67665, 0.261316, 12.380444], [3.692027, -1.212862, 12.551852], [8.167002, 4.69176, 12.380444], [4.424717, 5.960976, 10.648861], [6.399653, 4.477341, 10.674636], [3.443999, 0.475736, 10.674636], [5.418938, -1.007899, 10.648861], [4.921827, 2.476538, 10.687693], [3.692027, -1.212862, 8.931899], [8.106615, 4.684142, 8.921493], [5.173341, 0.747311, 8.95484], [4.670313, 4.205765, 8.95484], [1.73704, 0.268935, 8.921493], [5.390235, -0.969628, 7.197465], [7.381427, -2.442662, 7.248047], [4.453419, 5.922704, 7.197465], [6.387738, 4.45922, 7.200719], [3.455914, 0.493857, 7.200719], [4.637706, 4.149832, 5.537414], [1.681726, 0.302292, 5.538781], [3.692027, -1.212862, 5.324121], [8.161926, 4.650784, 5.538781], [5.205947, 0.803245, 5.537414]]}, "relaxed_by_dft_angstrom": {"symbols": ["Ni", "Ni", "Ni", "Sr", "Ni", "Ni", "Ni", "Ni", "Ni", "Ni", "Ni", "Ni", "Ni", "Ni", "Ni", "Ni", "Ni", "Ni", "Ni", "Ni", "Ni", "Ni", "Ni", "Ni", "Ni", "Ni", "Ni", "Ni", "Ni", "Ni", "Ni", "Ni", "Ni", "Ni", "Ni", "Ni", "Ni", "Ni", "Ni", "Ni", "Ni", "Ni", "Ni", "Ni", "Ni", "Ni", "Ni", "Ni", "Ni", "Ni", "Ni", "Ni", "Ni", "Ni", "Ni", "Ni", "Ni", "Ni", "Ni", "Ni", "Ni", "Ni", "Ni", "Ni", "Ni", "Ni", "Ni", "Ni", "Ni", "Ni", "Ni", "Ni", "Ni", "Ni", "Ni", "Ni", "Ni", "Ni", "Ni", "Ni", "Ni", "Ni", "Ni", "Ni", "Ni", "Ni", "Ni", "Ni", "Ni", "Ni", "Ni", "Ni", "Ni", "Ni", "Ni", "Ni", "Ni", "Ni", "Ni", "Ni"], "cell": [[7.378801, -2.4596, 0.0], [2.4596, 7.378801, 0.0], [0.0, 0.0, 17.910358]], "positions": [[7.648684, 2.466012, 14.449656], [2.194969, 2.487065, 14.449656], [2.58548, 4.85909, 14.502277], [4.921827, 2.476538, 14.235186], [7.258173, 0.093986, 14.502277], [8.655171, 3.705119, 16.205476], [3.662661, 3.74729, 16.304712], [6.180992, 1.205786, 16.304712], [1.188483, 1.247957, 16.205476], [8.611227, 1.246738, 16.267939], [7.381427, -2.442662, 0.062173], [7.38538, -0.018106, 0.079746], [7.38336, 2.486086, 0.070198], [2.460293, 2.46699, 0.070198], [2.458274, 4.971182, 0.079746], [1.216283, 1.230811, 1.815754], [8.611227, 1.246738, 1.745941], [8.62737, 3.722265, 1.815754], [3.703322, 3.68757, 1.801689], [6.140331, 1.265507, 1.801689], [2.405202, 2.469928, 3.467885], [2.465494, 4.870737, 3.469151], [7.381427, -2.442662, 3.692878], [7.378159, 0.08234, 3.469151], [7.438451, 2.483149, 3.467885], [2.73417, 5.72023, 12.391358], [7.109483, -0.767153, 12.391358], [6.71595, 2.74855, 12.266539], [8.611227, 1.246738, 12.565359], [3.127703, 2.204527, 12.266539], [6.921218, 0.9925, 10.675708], [1.432067, 1.983218, 10.654034], [8.411586, 2.969858, 10.654034], [2.922436, 3.960576, 10.675708], [7.381427, -2.442662, 10.632888], [8.611227, 1.246738, 8.934784], [3.189361, 2.22648, 8.9515], [2.715142, 5.662789, 8.924325], [7.128511, -0.709712, 8.924325], [6.654292, 2.726596, 8.9515], [2.938044, 3.945151, 7.200167], [4.921827, 2.476538, 7.267585], [6.905609, 1.007925, 7.200167], [1.474467, 2.008595, 7.198055], [8.369186, 2.944482, 7.198055], [7.094745, -0.763468, 5.537643], [6.595066, 2.761214, 5.538234], [8.611227, 1.246738, 5.323812], [3.248588, 2.191863, 5.538234], [2.748909, 5.716544, 5.537643], [2.539275, 0.140192, 14.502277], [7.304378, 4.812885, 14.502277], [4.9113, -0.250319, 14.449656], [7.381427, -2.442662, 14.275614], [4.932353, 5.203396, 14.449656], [3.651075, 1.217373, 16.304712], [6.150407, -1.256806, 16.205476], [3.693246, 6.209882, 16.205476], [6.192579, 3.735704, 16.304712], [3.692027, -1.212862, 16.267939], [4.921827, 2.476538, 0.044567], [4.912279, 4.938072, 0.070198], [2.427183, 0.012985, 0.079746], [7.41647, 4.940091, 0.079746], [4.931375, 0.015005, 0.070198], [6.132858, 3.695043, 1.801689], [3.692027, -1.212862, 1.745941], [3.710795, 1.258034, 1.801689], [6.167554, -1.229005, 1.815754], [3.6761, 6.182082, 1.815754], [7.316025, 4.932871, 3.469151], [4.928437, -0.040086, 3.467885], [4.921827, 2.476538, 3.680891], [4.915216, 4.993163, 3.467885], [2.527628, 0.020205, 3.469151], [5.193838, 0.682415, 12.266539], [4.649815, 4.270661, 12.266539], [1.678135, 0.288882, 12.391358], [3.692027, -1.212862, 12.565359], [8.165518, 4.664195, 12.391358], [4.428507, 5.966297, 10.654034], [6.405864, 4.475929, 10.675708], [3.437789, 0.477147, 10.675708], [5.415146, -1.013221, 10.654034], [4.921827, 2.476538, 10.667442], [3.692027, -1.212862, 8.934784], [8.108077, 4.683223, 8.924325], [5.171885, 0.744073, 8.9515], [4.671768, 4.209003, 8.9515], [1.735576, 0.269854, 8.924325], [5.38977, -0.970821, 7.198055], [7.381427, -2.442662, 7.246444], [4.453883, 5.923898, 7.198055], [6.39044, 4.460321, 7.200167], [3.453213, 0.492755, 7.200167], [4.637151, 4.149777, 5.538234], [1.681821, 0.30362, 5.537643], [3.692027, -1.212862, 5.323812], [8.161832, 4.649456, 5.537643], [5.206502, 0.803299, 5.538234]]}}, {"cell": "Σ5(100) twist boundary with one Sr", "site": "in place of one Ni, 0.2 Å from site 4, 12 neighbours at 2.69–2.73 Å and the next at 3.36", "energy_from_the_grain_eV": -1.756, "dft_version": "0.2.0", "k_mesh": [4, 4, 2], "energy_eV": -582226.7674571949, "stress_GPa": [[-1.78, -0.0, -0.0], [-0.0, -1.78, 0.0], [-0.0, 0.0, -3.2896]], "total_site_moment_bohr_magnetons": 78.77, "start_made_by": "relaxation in the learned potential PET-OMat", "start_angstrom": {"symbols": ["Ni", "Ni", "Ni", "Ni", "Ni", "Ni", "Ni", "Ni", "Ni", "Ni", "Ni", "Ni", "Ni", "Ni", "Ni", "Ni", "Ni", "Ni", "Ni", "Ni", "Ni", "Ni", "Ni", "Ni", "Ni", "Ni", "Ni", "Ni", "Ni", "Ni", "Ni", "Ni", "Ni", "Ni", "Sr", "Ni", "Ni", "Ni", "Ni", "Ni", "Ni", "Ni", "Ni", "Ni", "Ni", "Ni", "Ni", "Ni", "Ni", "Ni", "Ni", "Ni", "Ni", "Ni", "Ni", "Ni", "Ni", "Ni", "Ni", "Ni", "Ni", "Ni", "Ni", "Ni", "Ni", "Ni", "Ni", "Ni", "Ni", "Ni", "Ni", "Ni", "Ni", "Ni", "Ni", "Ni", "Ni", "Ni", "Ni", "Ni", "Ni", "Ni", "Ni", "Ni", "Ni", "Ni", "Ni", "Ni", "Ni", "Ni", "Ni", "Ni", "Ni", "Ni", "Ni", "Ni", "Ni", "Ni", "Ni", "Ni"], "cell": [[7.378801, -2.4596, 0.0], [2.4596, 7.378801, 0.0], [0.0, 0.0, 17.910358]], "positions": [[7.385032, 2.437799, 14.54054], [2.458622, 2.515277, 14.54054], [2.47687, 4.888309, 14.467827], [4.921827, 2.476538, 14.309459], [7.366783, 0.064768, 14.467827], [8.611834, 3.700125, 16.198874], [3.703449, 3.696073, 16.196872], [6.140205, 1.257003, 16.196872], [1.231819, 1.252951, 16.198874], [8.611228, 1.246738, 16.236772], [7.381428, -2.442662, 0.006224], [7.367409, 0.009012, 0.017939], [7.373437, 2.482361, 0.02129], [2.470217, 2.470715, 0.02129], [2.476246, 4.944064, 0.017939], [1.211688, 1.234963, 1.75449], [8.611228, 1.246738, 1.696839], [8.631965, 3.718113, 1.75449], [3.705072, 3.692589, 1.757398], [6.138582, 1.260487, 1.757398], [2.397446, 2.475577, 3.411548], [2.471078, 4.878162, 3.421718], [7.381428, -2.442662, 3.633399], [7.372575, 0.074914, 3.421718], [7.446208, 2.477499, 3.411548], [3.713783, 6.134003, 12.890156], [6.129871, -1.180927, 12.890156], [6.564914, 2.582418, 12.392859], [8.611228, 1.246738, 12.639685], [3.278742, 2.370658, 12.392859], [6.803574, 0.822862, 10.757872], [1.567485, 2.259626, 10.671038], [8.276169, 2.69345, 10.671038], [3.040079, 4.130215, 10.757872], [7.381428, -2.442662, 10.875993], [8.611228, 1.246738, 8.856359], [3.197922, 2.270829, 8.913032], [2.74402, 5.597976, 8.855091], [7.099634, -0.6449, 8.855091], [6.645732, 2.682247, 8.913032], [2.947137, 3.925665, 7.128729], [4.921827, 2.476538, 7.208513], [6.896517, 1.027411, 7.128729], [1.47182, 2.006392, 7.146481], [8.371834, 2.946684, 7.146481], [7.1027, -0.773087, 5.494308], [6.598645, 2.763843, 5.474808], [8.611228, 1.246738, 5.270039], [3.24501, 2.189233, 5.474808], [2.740954, 5.726163, 5.494308], [2.510057, 0.031581, 14.467827], [7.333597, 4.921495, 14.467827], [4.883089, 0.013334, 14.54054], [7.381428, -2.442662, 14.495054], [4.960566, 4.939743, 14.54054], [3.702293, 1.258161, 16.196872], [6.145413, -1.21347, 16.198874], [3.698241, 6.166546, 16.198874], [6.141362, 3.694916, 16.196872], [3.692027, -1.212862, 16.236772], [4.921827, 2.476538, 0.024385], [4.916004, 4.928148, 0.02129], [2.4543, 0.030958, 0.017939], [7.389354, 4.922119, 0.017939], [4.927649, 0.024928, 0.02129], [6.137878, 3.693293, 1.757398], [3.692027, -1.212862, 1.696839], [3.705777, 1.259783, 1.757398], [6.163401, -1.233601, 1.75449], [3.680253, 6.186677, 1.75449], [7.323451, 4.927288, 3.421718], [4.922789, -0.047843, 3.411548], [4.921827, 2.476538, 3.623856], [4.920866, 5.000919, 3.411548], [2.520203, 0.025789, 3.421718], [5.027707, 0.833453, 12.392859], [4.815947, 4.119624, 12.392859], [1.264361, 1.268495, 12.890156], [3.692027, -1.212862, 12.639685], [8.579292, 3.684582, 12.890156], [4.704916, 5.83088, 10.671038], [6.575504, 4.358285, 10.757872], [3.268149, 0.594791, 10.757872], [5.138739, -0.877804, 10.671038], [4.921827, 2.476538, 10.613801], [3.692027, -1.212862, 8.856359], [8.043266, 4.654346, 8.855091], [5.127536, 0.752634, 8.913032], [4.716118, 4.200443, 8.913032], [1.800389, 0.29873, 8.855091], [5.391973, -0.973469, 7.146481], [7.381428, -2.442662, 7.256202], [4.451682, 5.926545, 7.146481], [6.370954, 4.451228, 7.128729], [3.472699, 0.501849, 7.128729], [4.634522, 4.153355, 5.474808], [1.672201, 0.295667, 5.494308], [3.692027, -1.212862, 5.270039], [8.171452, 4.65741, 5.494308], [5.209132, 0.799721, 5.474808]]}, "relaxed_by_dft_angstrom": {"symbols": ["Ni", "Ni", "Ni", "Ni", "Ni", "Ni", "Ni", "Ni", "Ni", "Ni", "Ni", "Ni", "Ni", "Ni", "Ni", "Ni", "Ni", "Ni", "Ni", "Ni", "Ni", "Ni", "Ni", "Ni", "Ni", "Ni", "Ni", "Ni", "Ni", "Ni", "Ni", "Ni", "Ni", "Ni", "Sr", "Ni", "Ni", "Ni", "Ni", "Ni", "Ni", "Ni", "Ni", "Ni", "Ni", "Ni", "Ni", "Ni", "Ni", "Ni", "Ni", "Ni", "Ni", "Ni", "Ni", "Ni", "Ni", "Ni", "Ni", "Ni", "Ni", "Ni", "Ni", "Ni", "Ni", "Ni", "Ni", "Ni", "Ni", "Ni", "Ni", "Ni", "Ni", "Ni", "Ni", "Ni", "Ni", "Ni", "Ni", "Ni", "Ni", "Ni", "Ni", "Ni", "Ni", "Ni", "Ni", "Ni", "Ni", "Ni", "Ni", "Ni", "Ni", "Ni", "Ni", "Ni", "Ni", "Ni", "Ni", "Ni"], "cell": [[7.378801, -2.4596, 0.0], [2.4596, 7.378801, 0.0], [0.0, 0.0, 17.910358]], "positions": [[7.38632, 2.437809, 14.536021], [2.457334, 2.515268, 14.536021], [2.475614, 4.890736, 14.482658], [4.921827, 2.476538, 14.301518], [7.36804, 0.06234, 14.482658], [8.609696, 3.698334, 16.209049], [3.706363, 3.694844, 16.194626], [6.137291, 1.258232, 16.194626], [1.233958, 1.254742, 16.209049], [8.611228, 1.246738, 16.241856], [7.381428, -2.442662, 0.010951], [7.365775, 0.009841, 0.021656], [7.370841, 2.480884, 0.026994], [2.472813, 2.472192, 0.026994], [2.477879, 4.943236, 0.021656], [1.211333, 1.234748, 1.757759], [8.611228, 1.246738, 1.699355], [8.632321, 3.718328, 1.757759], [3.706156, 3.693284, 1.760118], [6.137498, 1.259792, 1.760118], [2.395562, 2.476279, 3.412885], [2.472523, 4.876, 3.424091], [7.381428, -2.442662, 3.634452], [7.371131, 0.077077, 3.424091], [7.448092, 2.476797, 3.412885], [3.727341, 6.151374, 12.912859], [6.116314, -1.198298, 12.912859], [6.568486, 2.616699, 12.374069], [8.611228, 1.246738, 12.622923], [3.275168, 2.336377, 12.374069], [6.818131, 0.868827, 10.714655], [1.566234, 2.225073, 10.67029], [8.27742, 2.728003, 10.67029], [3.025523, 4.084249, 10.714655], [7.381428, -2.442662, 10.892703], [8.611228, 1.246738, 8.871411], [3.195281, 2.262687, 8.906378], [2.738178, 5.602641, 8.850837], [7.105476, -0.649565, 8.850837], [6.648373, 2.690389, 8.906378], [2.945462, 3.923981, 7.129994], [4.921827, 2.476538, 7.204703], [6.898192, 1.029095, 7.129994], [1.470409, 2.005439, 7.147577], [8.373245, 2.947637, 7.147577], [7.105379, -0.773836, 5.494872], [6.598821, 2.76696, 5.47502], [8.611228, 1.246738, 5.2754], [3.244834, 2.186116, 5.47502], [2.738275, 5.726913, 5.494872], [2.507629, 0.030325, 14.482658], [7.336025, 4.922751, 14.482658], [4.883097, 0.012045, 14.536021], [7.381428, -2.442662, 14.512376], [4.960557, 4.941031, 14.536021], [3.703521, 1.261074, 16.194626], [6.143623, -1.211331, 16.209049], [3.700031, 6.164407, 16.209049], [6.140133, 3.692002, 16.194626], [3.692027, -1.212862, 16.241856], [4.921827, 2.476538, 0.028985], [4.917481, 4.925552, 0.026994], [2.455129, 0.03259, 0.021656], [7.388525, 4.920486, 0.021656], [4.926173, 0.027524, 0.026994], [6.138573, 3.69221, 1.760118], [3.692027, -1.212862, 1.699355], [3.705081, 1.260867, 1.760118], [6.163617, -1.233956, 1.757759], [3.680037, 6.187032, 1.757759], [7.321289, 4.925843, 3.424091], [4.922086, -0.049726, 3.412885], [4.921827, 2.476538, 3.620823], [4.921568, 5.002803, 3.412885], [2.522366, 0.027234, 3.424091], [5.061988, 0.829879, 12.374069], [4.781666, 4.123197, 12.374069], [1.246991, 1.282052, 12.912859], [3.692027, -1.212862, 12.622923], [8.596663, 3.671025, 12.912859], [4.670362, 5.832131, 10.67029], [6.529538, 4.372842, 10.714655], [3.314116, 0.580234, 10.714655], [5.173292, -0.879054, 10.67029], [4.921827, 2.476538, 10.611446], [3.692027, -1.212862, 8.871411], [8.04793, 4.660187, 8.850837], [5.135678, 0.749993, 8.906378], [4.707976, 4.203084, 8.906378], [1.795724, 0.292889, 8.850837], [5.392926, -0.97488, 7.147577], [7.381428, -2.442662, 7.248263], [4.450728, 5.927957, 7.147577], [6.36927, 4.452903, 7.129994], [3.474384, 0.500173, 7.129994], [4.631405, 4.153532, 5.47502], [1.671452, 0.292986, 5.494872], [3.692027, -1.212862, 5.2754], [8.172202, 4.66009, 5.494872], [5.212249, 0.799545, 5.47502]]}}], "run_times": ["r²SCAN equation of state in the DFT code (1 atoms): 30 s on 16 vCPUs (AMD EPYC).", "vibrations with the learned potential PET-OMat (108 atoms): 71 s on 16 vCPUs (AMD EPYC).", "search for sites, and vibrations, with the learned potential PET-OMat, 4 runs (88 to 108 atoms): 82 to 370 s each on 16 vCPUs (AMD EPYC, Intel Xeon).", "r²SCAN relaxation, 5 runs (100 to 108 atoms): 260 to 685 s each on 16 vCPUs (AMD EPYC).", "search for the boundary's structure with the learned potential PET-OMat, 3 runs (88 to 100 atoms): 43 to 80 s each on 16 vCPUs (AMD EPYC, Intel Xeon).", "r²SCAN relaxation, 9 runs (88 to 100 atoms): 182 to 2,560 s each on 60 vCPUs (AMD EPYC)."]}